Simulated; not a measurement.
{"material": "O in Ta at 400 K", "family": "solutes at the grain boundaries of liners, plugs and other chip metals", "design": {"metal": "Ta", "solute": "O", "kelvin": 400}, "subject": "A solute's segregation to high-angle grain boundaries of a metal", "method": "The DFT code: r²SCAN with PAW at 420 eV and Gaussian smearing of 0.2 eV, extrapolated to none, with spin where the host is Co, and a starting spin on solutes that may keep one. One solute lies in a crystal of 96 to 128 atoms, or at one of three high-angle boundaries in a periodic bicrystal of 80 to 112. The learned potential PET-OMat (or PET-MAD, for Ti, and for O and F in Co, Mo and W) picks up to four sites at each, and DFT relaxes them. The boundaries' widths, the harmonic vibrations and the thermal expansion come from such a potential. White and Coghlan's isotherm combines the sites. Each energy is corrected, from DFT's stress, for the strain that the cell would release if the grain could swell or the boundary widen. The boundary's stiffness is the potential's.", "check_against_measurements": {"summary": "No usable free energy of one solute was found measured in any of these metals, so the checks are on others. On fourteen pairs in Cu, Ni, Al, Pt and Nb, the change between two solutes was 0.28 eV off, against 0.46 for predicting no change, and on ten in Fe it was 0.55 against 0.35, mostly since P and S were 1.1 and 0.7 eV too strong, with nearly every large change in the right direction. The measured values were about 0.6 of ours, so the error grows with the strength. Four pairs in hcp metals were checked, which is too few for a verdict. Ca and Y in Mg (−0.37 and −0.25 eV) were near the −0.32 and −0.27 that we derived from single boundaries' profiles (Mouhib 2024, whose own value from the peak is about −0.16, and Robson 2016). Co and Cr in Zr were too strong by 1.2 and 0.5 eV, against tracer diffusion's −0.07 and 0 (Corvalán Moya 2007), and the cause is unchecked. In an as-grown Ru film, which needn't be at equilibrium, one impurity that segregates in our calculation wasn't enriched at the boundaries (Wang and co-workers). Nothing checks the deepest site or the added volume, and the clean boundaries' energies, which the reports print, failed a check against hot metals, by threefold in W and Mo.", "properties": {"free energy of segregation to the boundaries": {"bar": "unchecked", "least_change_taken_as_resolved": "0.7 eV"}}, "failed": {"a clean boundary's energy": "an error in a change of 0.60 in the logarithm, against a bar of 0.30 and 0.50 for predicting no change"}}, "limits": "Three ordered boundaries stand for a polycrystal's. The sites fill independently, so solutes neither attract nor repel one another, beyond their own images 5 to 10 Å away. Whether the solute would dissolve or precipitate isn't tested. A site is set aside if the boundary rebuilds around it and stays so without the solute. In the small cell one grain can slide about 1 Å towards a solute. Such sites are kept, and their number is rough. A solute with no preference comes out near −0.05 eV, since the sites that are counted can make several monolayers. The boundaries in Ti, hcp Co and Au include twins or other boundaries of low energy, since some that are more general rebuild in the potential. r²SCAN in the DFT code gives hcp Co a fault of −75 mJ/m², against a measured 27 (Korner 1983), and magnetises Pd, which is held nonmagnetic here. The causes are unchecked. A solute with spin starts from one state in each cell, and no lower one is sought. In test cells of non-magnetic metals, of which only Cu's had a grain boundary, other starts lowered none by more than 0.13 eV, except Co in Au (0.7 eV). At the twist boundaries of Ti and hcp Co, the k-mesh lacks some of the cell's symmetry along its long axis, which the DFT code may warn of. The effect wasn't measured.", "values": [{"property": "volume that one dissolved atom adds", "value": 6.415, "unit": "Å³"}, {"property": "free energy of segregation to the boundaries", "value": -1.443, "unit": "eV"}, {"property": "segregation energy at the deepest site that was calculated", "value": -1.336, "unit": "eV"}], "free_energy_of_segregation_eV_by_kelvin": {"400": -1.443, "500": -1.468, "600": -1.493, "700": -1.519, "800": -1.545, "900": -1.57}, "report": "Ta is bcc here, with a = 3.305 Å and a bulk modulus of 202 GPa.\nIn the grain, O (interstitial, 6 neighbours at 2.02–2.27 Å and the next at 3.70) changes the volume by +6.42 Å³, or +36% of one Ta atom's. The learned potential PET-OMat relaxed that cell, and r²SCAN relaxed it further.\nThe energy to move one O from the grain to each site, without vibrations, so that a negative one attracts it. The learned potential PET-OMat picked and first relaxed these sites, and r²SCAN in the DFT code relaxed them further wherever its forces asked for that. A site's number names a place in that clean boundary, and is the same for every solute in this metal. Its count can take in other sites that are nearly alike.\n  Σ11(332) tilt, clean 1.24 J/m² at 0 K:\n    -0.42 eV, counted as 15.6 sites/nm² (interstitial, with like sites only 3.07 Å apart, 5 neighbours at 2.07–2.14 Å and the next at 3.46)\n    -0.34 eV, counted as 31.2 sites/nm² (interstitial, with like sites only 2.12 Å apart, 6 neighbours at 2.12–2.24 Å and the next at 3.63)\n    +0.05 eV, counted as 31.2 sites/nm² (interstitial, with like sites only 2.30 Å apart, 6 neighbours at 2.03–2.29 Å and the next at 3.61)\n  Σ5(310) tilt, clean 1.55 J/m² at 0 K:\n    -1.34 eV, counted as 11.6 sites/nm² (interstitial, with the grains slid, 5 neighbours at 2.08–2.19 Å and the next at 3.55)\n    -0.22 eV, counted as 11.6 sites/nm² (interstitial, with like sites only 3.10 Å apart, 5 neighbours at 2.04–2.47 Å and the next at 3.27)\n    -0.13 eV, counted as 11.6 sites/nm² (interstitial, 5 neighbours at 2.09–2.22 Å and the next at 3.25)\n  Σ5(210) tilt, clean 1.50 J/m² at 0 K:\n    -0.54 eV, counted as 8.2 sites/nm² (interstitial, 6 neighbours at 2.11–2.28 Å and the next at 3.69)\n    -0.17 eV, counted as 8.2 sites/nm² (interstitial, 6 neighbours at 2.11–2.21 Å and the next at 3.63)\n    -0.12 eV, counted as 4.1 sites/nm² (interstitial, 5 neighbours at 2.05–2.14 Å and the next at 3.37)\nTo the three boundaries together, at 400 K and a quarter of a monolayer, the free energy of segregation is -1.44 eV. It would be -1.20 without the vibrations and thermal expansion, which are the learned potential's, on the structures that it relaxed.", "cells": [{"cell": "clean grain", "k_mesh": [4, 4, 4], "energy_eV": -1272872.4726593425, "stress_GPa": [[-0.051, 0.0, -0.0], [0.0, -0.051, 0.0], [-0.0, 0.0, -0.051]], "total_site_moment_bohr_magnetons": 0.0, "start_made_by": "the ideal lattice", "start_angstrom": {"symbols": ["Ta", "Ta", "Ta", "Ta", "Ta", "Ta", "Ta", "Ta", "Ta", "Ta", "Ta", "Ta", "Ta", "Ta", "Ta", "Ta", "Ta", "Ta", "Ta", "Ta", "Ta", "Ta", "Ta", "Ta", "Ta", "Ta", "Ta", "Ta", "Ta", "Ta", "Ta", "Ta", "Ta", "Ta", "Ta", "Ta", "Ta", "Ta", "Ta", "Ta", "Ta", "Ta", "Ta", "Ta", "Ta", "Ta", "Ta", "Ta", "Ta", "Ta", "Ta", "Ta", "Ta", "Ta", "Ta", "Ta", "Ta", "Ta", "Ta", "Ta", "Ta", "Ta", "Ta", "Ta", "Ta", "Ta", "Ta", "Ta", "Ta", "Ta", "Ta", "Ta", "Ta", "Ta", "Ta", "Ta", "Ta", "Ta", "Ta", "Ta", "Ta", "Ta", "Ta", "Ta", "Ta", "Ta", "Ta", "Ta", "Ta", "Ta", "Ta", "Ta", "Ta", "Ta", "Ta", "Ta", "Ta", "Ta", "Ta", "Ta", "Ta", "Ta", "Ta", "Ta", "Ta", "Ta", "Ta", "Ta", "Ta", "Ta", "Ta", "Ta", "Ta", "Ta", "Ta", "Ta", "Ta", "Ta", "Ta", "Ta", "Ta", "Ta", "Ta", "Ta", "Ta", "Ta", "Ta", "Ta"], "cell": [[13.2208, 0.0, 0.0], [0.0, 13.2208, 0.0], [0.0, 0.0, 13.2208]], "positions": [[0.0, 0.0, 0.0], [1.6526, 1.6526, 1.6526], [0.0, 0.0, 3.3052], [1.6526, 1.6526, 4.9578], [0.0, 0.0, 6.6104], [1.6526, 1.6526, 8.263], [0.0, 0.0, 9.9156], [1.6526, 1.6526, 11.5682], [0.0, 3.3052, 0.0], [1.6526, 4.9578, 1.6526], [0.0, 3.3052, 3.3052], [1.6526, 4.9578, 4.9578], [0.0, 3.3052, 6.6104], [1.6526, 4.9578, 8.263], [0.0, 3.3052, 9.9156], [1.6526, 4.9578, 11.5682], [0.0, 6.6104, 0.0], [1.6526, 8.263, 1.6526], [0.0, 6.6104, 3.3052], [1.6526, 8.263, 4.9578], [0.0, 6.6104, 6.6104], [1.6526, 8.263, 8.263], [0.0, 6.6104, 9.9156], [1.6526, 8.263, 11.5682], [0.0, 9.9156, 0.0], [1.6526, 11.5682, 1.6526], [0.0, 9.9156, 3.3052], [1.6526, 11.5682, 4.9578], [0.0, 9.9156, 6.6104], [1.6526, 11.5682, 8.263], [0.0, 9.9156, 9.9156], [1.6526, 11.5682, 11.5682], [3.3052, 0.0, 0.0], [4.9578, 1.6526, 1.6526], [3.3052, 0.0, 3.3052], [4.9578, 1.6526, 4.9578], [3.3052, 0.0, 6.6104], [4.9578, 1.6526, 8.263], [3.3052, 0.0, 9.9156], [4.9578, 1.6526, 11.5682], [3.3052, 3.3052, 0.0], [4.9578, 4.9578, 1.6526], [3.3052, 3.3052, 3.3052], [4.9578, 4.9578, 4.9578], [3.3052, 3.3052, 6.6104], [4.9578, 4.9578, 8.263], [3.3052, 3.3052, 9.9156], [4.9578, 4.9578, 11.5682], [3.3052, 6.6104, 0.0], [4.9578, 8.263, 1.6526], [3.3052, 6.6104, 3.3052], [4.9578, 8.263, 4.9578], [3.3052, 6.6104, 6.6104], [4.9578, 8.263, 8.263], [3.3052, 6.6104, 9.9156], [4.9578, 8.263, 11.5682], [3.3052, 9.9156, 0.0], [4.9578, 11.5682, 1.6526], [3.3052, 9.9156, 3.3052], [4.9578, 11.5682, 4.9578], [3.3052, 9.9156, 6.6104], [4.9578, 11.5682, 8.263], [3.3052, 9.9156, 9.9156], [4.9578, 11.5682, 11.5682], [6.6104, 0.0, 0.0], [8.263, 1.6526, 1.6526], [6.6104, 0.0, 3.3052], [8.263, 1.6526, 4.9578], [6.6104, 0.0, 6.6104], [8.263, 1.6526, 8.263], [6.6104, 0.0, 9.9156], [8.263, 1.6526, 11.5682], [6.6104, 3.3052, 0.0], [8.263, 4.9578, 1.6526], [6.6104, 3.3052, 3.3052], [8.263, 4.9578, 4.9578], [6.6104, 3.3052, 6.6104], [8.263, 4.9578, 8.263], [6.6104, 3.3052, 9.9156], [8.263, 4.9578, 11.5682], [6.6104, 6.6104, 0.0], [8.263, 8.263, 1.6526], [6.6104, 6.6104, 3.3052], [8.263, 8.263, 4.9578], [6.6104, 6.6104, 6.6104], [8.263, 8.263, 8.263], [6.6104, 6.6104, 9.9156], [8.263, 8.263, 11.5682], [6.6104, 9.9156, 0.0], [8.263, 11.5682, 1.6526], [6.6104, 9.9156, 3.3052], [8.263, 11.5682, 4.9578], [6.6104, 9.9156, 6.6104], [8.263, 11.5682, 8.263], [6.6104, 9.9156, 9.9156], [8.263, 11.5682, 11.5682], [9.9156, 0.0, 0.0], [11.5682, 1.6526, 1.6526], [9.9156, 0.0, 3.3052], [11.5682, 1.6526, 4.9578], [9.9156, 0.0, 6.6104], [11.5682, 1.6526, 8.263], [9.9156, 0.0, 9.9156], [11.5682, 1.6526, 11.5682], [9.9156, 3.3052, 0.0], [11.5682, 4.9578, 1.6526], [9.9156, 3.3052, 3.3052], [11.5682, 4.9578, 4.9578], [9.9156, 3.3052, 6.6104], [11.5682, 4.9578, 8.263], [9.9156, 3.3052, 9.9156], [11.5682, 4.9578, 11.5682], [9.9156, 6.6104, 0.0], [11.5682, 8.263, 1.6526], [9.9156, 6.6104, 3.3052], [11.5682, 8.263, 4.9578], [9.9156, 6.6104, 6.6104], [11.5682, 8.263, 8.263], [9.9156, 6.6104, 9.9156], [11.5682, 8.263, 11.5682], [9.9156, 9.9156, 0.0], [11.5682, 11.5682, 1.6526], [9.9156, 9.9156, 3.3052], [11.5682, 11.5682, 4.9578], [9.9156, 9.9156, 6.6104], [11.5682, 11.5682, 8.263], [9.9156, 9.9156, 9.9156], [11.5682, 11.5682, 11.5682]]}, "relaxed_by_dft_angstrom": {"symbols": ["Ta", "Ta", "Ta", "Ta", "Ta", "Ta", "Ta", "Ta", "Ta", "Ta", "Ta", "Ta", "Ta", "Ta", "Ta", "Ta", "Ta", "Ta", "Ta", "Ta", "Ta", "Ta", "Ta", "Ta", "Ta", "Ta", "Ta", "Ta", "Ta", "Ta", "Ta", "Ta", "Ta", "Ta", "Ta", "Ta", "Ta", "Ta", "Ta", "Ta", "Ta", "Ta", "Ta", "Ta", "Ta", "Ta", "Ta", "Ta", "Ta", "Ta", "Ta", "Ta", "Ta", "Ta", "Ta", "Ta", "Ta", "Ta", "Ta", "Ta", "Ta", "Ta", "Ta", "Ta", "Ta", "Ta", "Ta", "Ta", "Ta", "Ta", "Ta", "Ta", "Ta", "Ta", "Ta", "Ta", "Ta", "Ta", "Ta", "Ta", "Ta", "Ta", "Ta", "Ta", "Ta", "Ta", "Ta", "Ta", "Ta", "Ta", "Ta", "Ta", "Ta", "Ta", "Ta", "Ta", "Ta", "Ta", "Ta", "Ta", "Ta", "Ta", "Ta", "Ta", "Ta", "Ta", "Ta", "Ta", "Ta", "Ta", "Ta", "Ta", "Ta", "Ta", "Ta", "Ta", "Ta", "Ta", "Ta", "Ta", "Ta", "Ta", "Ta", "Ta", "Ta", "Ta", "Ta", "Ta"], "cell": [[13.2208, 0.0, 0.0], [0.0, 13.2208, 0.0], [0.0, 0.0, 13.2208]], "positions": [[-0.0, -0.0, -0.0], [1.6526, 1.6526, 1.6526], [-0.0, -0.0, 3.3052], [1.6526, 1.6526, 4.9578], [-0.0, -0.0, 6.6104], [1.6526, 1.6526, 8.263], [-0.0, -0.0, 9.9156], [1.6526, 1.6526, 11.5682], [-0.0, 3.3052, -0.0], [1.6526, 4.9578, 1.6526], [-0.0, 3.3052, 3.3052], [1.6526, 4.9578, 4.9578], [-0.0, 3.3052, 6.6104], [1.6526, 4.9578, 8.263], [-0.0, 3.3052, 9.9156], [1.6526, 4.9578, 11.5682], [-0.0, 6.6104, -0.0], [1.6526, 8.263, 1.6526], [-0.0, 6.6104, 3.3052], [1.6526, 8.263, 4.9578], [-0.0, 6.6104, 6.6104], [1.6526, 8.263, 8.263], [-0.0, 6.6104, 9.9156], [1.6526, 8.263, 11.5682], [-0.0, 9.9156, -0.0], [1.6526, 11.5682, 1.6526], [-0.0, 9.9156, 3.3052], [1.6526, 11.5682, 4.9578], [-0.0, 9.9156, 6.6104], [1.6526, 11.5682, 8.263], [-0.0, 9.9156, 9.9156], [1.6526, 11.5682, 11.5682], [3.3052, -0.0, -0.0], [4.9578, 1.6526, 1.6526], [3.3052, -0.0, 3.3052], [4.9578, 1.6526, 4.9578], [3.3052, -0.0, 6.6104], [4.9578, 1.6526, 8.263], [3.3052, -0.0, 9.9156], [4.9578, 1.6526, 11.5682], [3.3052, 3.3052, -0.0], [4.9578, 4.9578, 1.6526], [3.3052, 3.3052, 3.3052], [4.9578, 4.9578, 4.9578], [3.3052, 3.3052, 6.6104], [4.9578, 4.9578, 8.263], [3.3052, 3.3052, 9.9156], [4.9578, 4.9578, 11.5682], [3.3052, 6.6104, -0.0], [4.9578, 8.263, 1.6526], [3.3052, 6.6104, 3.3052], [4.9578, 8.263, 4.9578], [3.3052, 6.6104, 6.6104], [4.9578, 8.263, 8.263], [3.3052, 6.6104, 9.9156], [4.9578, 8.263, 11.5682], [3.3052, 9.9156, -0.0], [4.9578, 11.5682, 1.6526], [3.3052, 9.9156, 3.3052], [4.9578, 11.5682, 4.9578], [3.3052, 9.9156, 6.6104], [4.9578, 11.5682, 8.263], [3.3052, 9.9156, 9.9156], [4.9578, 11.5682, 11.5682], [6.6104, -0.0, -0.0], [8.263, 1.6526, 1.6526], [6.6104, -0.0, 3.3052], [8.263, 1.6526, 4.9578], [6.6104, -0.0, 6.6104], [8.263, 1.6526, 8.263], [6.6104, -0.0, 9.9156], [8.263, 1.6526, 11.5682], [6.6104, 3.3052, -0.0], [8.263, 4.9578, 1.6526], [6.6104, 3.3052, 3.3052], [8.263, 4.9578, 4.9578], [6.6104, 3.3052, 6.6104], [8.263, 4.9578, 8.263], [6.6104, 3.3052, 9.9156], [8.263, 4.9578, 11.5682], [6.6104, 6.6104, -0.0], [8.263, 8.263, 1.6526], [6.6104, 6.6104, 3.3052], [8.263, 8.263, 4.9578], [6.6104, 6.6104, 6.6104], [8.263, 8.263, 8.263], [6.6104, 6.6104, 9.9156], [8.263, 8.263, 11.5682], [6.6104, 9.9156, -0.0], [8.263, 11.5682, 1.6526], [6.6104, 9.9156, 3.3052], [8.263, 11.5682, 4.9578], [6.6104, 9.9156, 6.6104], [8.263, 11.5682, 8.263], [6.6104, 9.9156, 9.9156], [8.263, 11.5682, 11.5682], [9.9156, -0.0, -0.0], [11.5682, 1.6526, 1.6526], [9.9156, -0.0, 3.3052], [11.5682, 1.6526, 4.9578], [9.9156, -0.0, 6.6104], [11.5682, 1.6526, 8.263], [9.9156, -0.0, 9.9156], [11.5682, 1.6526, 11.5682], [9.9156, 3.3052, -0.0], [11.5682, 4.9578, 1.6526], [9.9156, 3.3052, 3.3052], [11.5682, 4.9578, 4.9578], [9.9156, 3.3052, 6.6104], [11.5682, 4.9578, 8.263], [9.9156, 3.3052, 9.9156], [11.5682, 4.9578, 11.5682], [9.9156, 6.6104, -0.0], [11.5682, 8.263, 1.6526], [9.9156, 6.6104, 3.3052], [11.5682, 8.263, 4.9578], [9.9156, 6.6104, 6.6104], [11.5682, 8.263, 8.263], [9.9156, 6.6104, 9.9156], [11.5682, 8.263, 11.5682], [9.9156, 9.9156, -0.0], [11.5682, 11.5682, 1.6526], [9.9156, 9.9156, 3.3052], [11.5682, 11.5682, 4.9578], [9.9156, 9.9156, 6.6104], [11.5682, 11.5682, 8.263], [9.9156, 9.9156, 9.9156], [11.5682, 11.5682, 11.5682]]}}, {"cell": "grain with one O", "site": "interstitial, 6 neighbours at 2.02–2.27 Å and the next at 3.70", "energy_from_the_grain_eV": 0.0, "k_mesh": [4, 4, 4], "energy_eV": -1273442.6208829999, "stress_GPa": [[-0.9791, -0.0, -0.0], [-0.0, -0.4294, -0.0], [-0.0, -0.0, -0.4294]], "total_site_moment_bohr_magnetons": 0.0, "start_made_by": "relaxation in the learned potential PET-OMat", "start_angstrom": {"symbols": ["Ta", "Ta", "Ta", "Ta", "Ta", "Ta", "Ta", "Ta", "Ta", "Ta", "Ta", "Ta", "Ta", "Ta", "Ta", "Ta", "Ta", "Ta", "Ta", "Ta", "Ta", "Ta", "Ta", "Ta", "Ta", "Ta", "Ta", "Ta", "Ta", "Ta", "Ta", "Ta", "Ta", "Ta", "Ta", "Ta", "Ta", "Ta", "Ta", "Ta", "Ta", "Ta", "Ta", "Ta", "Ta", "Ta", "Ta", "Ta", "Ta", "Ta", "Ta", "Ta", "Ta", "Ta", "Ta", "Ta", "Ta", "Ta", "Ta", "Ta", "Ta", "Ta", "Ta", "Ta", "Ta", "Ta", "Ta", "Ta", "Ta", "Ta", "Ta", "Ta", "Ta", "Ta", "Ta", "Ta", "Ta", "Ta", "Ta", "Ta", "Ta", "Ta", "Ta", "Ta", "Ta", "Ta", "Ta", "Ta", "Ta", "Ta", "Ta", "Ta", "Ta", "Ta", "Ta", "Ta", "Ta", "Ta", "Ta", "Ta", "Ta", "Ta", "Ta", "Ta", "Ta", "Ta", "Ta", "Ta", "Ta", "Ta", "Ta", "Ta", "Ta", "Ta", "Ta", "Ta", "Ta", "Ta", "Ta", "Ta", "Ta", "Ta", "Ta", "Ta", "Ta", "Ta", "Ta", "Ta", "O"], "cell": [[13.2208, 0.0, 0.0], [0.0, 13.2208, 0.0], [0.0, 0.0, 13.2208]], "positions": [[-0.37409, 0.001288, 0.004481], [1.653245, 1.61838, 1.621573], [-0.017002, 0.001288, 3.297023], [1.653245, 1.652252, 4.938882], [0.018741, 0.001288, 6.614881], [1.653245, 1.652252, 8.29088], [-0.017002, 0.001288, 9.93274], [1.653245, 1.61838, 11.60819], [-0.017002, 3.293829, 0.004481], [1.653245, 4.935689, 1.655446], [0.009942, 3.308403, 3.311597], [1.653245, 4.959498, 4.962692], [0.010323, 3.300498, 6.614881], [1.653245, 4.959498, 8.267071], [0.009942, 3.308403, 9.918166], [1.653245, 4.935689, 11.574317], [0.018741, 6.611688, 0.004481], [1.653245, 8.287687, 1.655446], [0.010323, 6.611688, 3.303692], [1.653245, 8.263878, 4.962692], [0.000239, 6.611688, 6.614881], [1.653245, 8.263878, 8.267071], [0.010323, 6.611688, 9.926071], [1.653245, 8.287687, 11.574317], [-0.017002, 9.929546, 0.004481], [1.653245, 11.604996, 1.621573], [0.009942, 9.914972, 3.311597], [1.653245, 11.571124, 4.938882], [0.010323, 9.922877, 6.614881], [1.653245, 11.571124, 8.29088], [0.009942, 9.914972, 9.918166], [1.653245, 11.604996, 11.60819], [3.68058, 0.001288, 0.004481], [5.014829, 1.695944, 1.699138], [3.323492, 0.001288, 3.297023], [4.95088, 1.652198, 4.970162], [3.287749, 0.001288, 6.614881], [4.95088, 1.652198, 8.259601], [3.323492, 0.001288, 9.93274], [5.014829, 1.695944, 11.530625], [3.323492, 3.293829, 0.004481], [4.95088, 4.966968, 1.655392], [3.296549, 3.308403, 3.311597], [4.950547, 4.9605, 4.963693], [3.296167, 3.300498, 6.614881], [4.950547, 4.9605, 8.266069], [3.296549, 3.308403, 9.918166], [4.95088, 4.966968, 11.574371], [3.287749, 6.611688, 0.004481], [4.95088, 8.256408, 1.655392], [3.296167, 6.611688, 3.303692], [4.950547, 8.262876, 4.963693], [3.306251, 6.611688, 6.614881], [4.950547, 8.262876, 8.266069], [3.296167, 6.611688, 9.926071], [4.95088, 8.256408, 11.574371], [3.323492, 9.929546, 0.004481], [5.014829, 11.527431, 1.699138], [3.296549, 9.914972, 3.311597], [4.95088, 11.571178, 4.970162], [3.296167, 9.922877, 6.614881], [4.95088, 11.571178, 8.259601], [3.296549, 9.914972, 9.918166], [5.014829, 11.527431, 11.530625], [6.655408, 0.001288, 0.004481], [8.263645, 1.670964, 1.674157], [6.629049, 0.001288, 3.336972], [8.263645, 1.656231, 4.975021], [6.605645, 0.001288, 6.614881], [8.263645, 1.656231, 8.254742], [6.629049, 0.001288, 9.89279], [8.263645, 1.670964, 11.555605], [6.629049, 3.333779, 0.004481], [8.263645, 4.971827, 1.659424], [6.61393, 3.32036, 3.323554], [8.263645, 4.964609, 4.967803], [6.606025, 3.310958, 6.614881], [8.263645, 4.964609, 8.26196], [6.61393, 3.32036, 9.906209], [8.263645, 4.971827, 11.570339], [6.605645, 6.611688, 0.004481], [8.263645, 8.251548, 1.659424], [6.606025, 6.611688, 3.314152], [8.263645, 8.258766, 4.967803], [6.60344, 6.611688, 6.614881], [8.263645, 8.258766, 8.26196], [6.606025, 6.611688, 9.915611], [8.263645, 8.251548, 11.570339], [6.629049, 9.889597, 0.004481], [8.263645, 11.552412, 1.674157], [6.61393, 9.903015, 3.323554], [8.263645, 11.567145, 4.975021], [6.606025, 9.912417, 6.614881], [8.263645, 11.567145, 8.254742], [6.61393, 9.903015, 9.906209], [8.263645, 11.552412, 11.555605], [9.871883, 0.001288, 0.004481], [11.512461, 1.695944, 1.699138], [9.898242, 0.001288, 3.336972], [11.57641, 1.652198, 4.970162], [9.921645, 0.001288, 6.614881], [11.57641, 1.652198, 8.259601], [9.898242, 0.001288, 9.89279], [11.512461, 1.695944, 11.530625], [9.898242, 3.333779, 0.004481], [11.57641, 4.966968, 1.655392], [9.91336, 3.32036, 3.323554], [11.576743, 4.9605, 4.963693], [9.921265, 3.310958, 6.614881], [11.576743, 4.9605, 8.266069], [9.91336, 3.32036, 9.906209], [11.57641, 4.966968, 11.574371], [9.921645, 6.611688, 0.004481], [11.57641, 8.256408, 1.655392], [9.921265, 6.611688, 3.314152], [11.576743, 8.262876, 4.963693], [9.92385, 6.611688, 6.614881], [11.576743, 8.262876, 8.266069], [9.921265, 6.611688, 9.915611], [11.57641, 8.256408, 11.574371], [9.898242, 9.889597, 0.004481], [11.512461, 11.527431, 1.699138], [9.91336, 9.903015, 3.323554], [11.57641, 11.571178, 4.970162], [9.921265, 9.912417, 6.614881], [11.57641, 11.571178, 8.259601], [9.91336, 9.903015, 9.906209], [11.512461, 11.527431, 11.530625], [1.653245, 0.001288, 0.004481]]}, "relaxed_by_dft_angstrom": {"symbols": ["Ta", "Ta", "Ta", "Ta", "Ta", "Ta", "Ta", "Ta", "Ta", "Ta", "Ta", "Ta", "Ta", "Ta", "Ta", "Ta", "Ta", "Ta", "Ta", "Ta", "Ta", "Ta", "Ta", "Ta", "Ta", "Ta", "Ta", "Ta", "Ta", "Ta", "Ta", "Ta", "Ta", "Ta", "Ta", "Ta", "Ta", "Ta", "Ta", "Ta", "Ta", "Ta", "Ta", "Ta", "Ta", "Ta", "Ta", "Ta", "Ta", "Ta", "Ta", "Ta", "Ta", "Ta", "Ta", "Ta", "Ta", "Ta", "Ta", "Ta", "Ta", "Ta", "Ta", "Ta", "Ta", "Ta", "Ta", "Ta", "Ta", "Ta", "Ta", "Ta", "Ta", "Ta", "Ta", "Ta", "Ta", "Ta", "Ta", "Ta", "Ta", "Ta", "Ta", "Ta", "Ta", "Ta", "Ta", "Ta", "Ta", "Ta", "Ta", "Ta", "Ta", "Ta", "Ta", "Ta", "Ta", "Ta", "Ta", "Ta", "Ta", "Ta", "Ta", "Ta", "Ta", "Ta", "Ta", "Ta", "Ta", "Ta", "Ta", "Ta", "Ta", "Ta", "Ta", "Ta", "Ta", "Ta", "Ta", "Ta", "Ta", "Ta", "Ta", "Ta", "Ta", "Ta", "Ta", "Ta", "O"], "cell": [[13.2208, 0.0, 0.0], [0.0, 13.2208, 0.0], [0.0, 0.0, 13.2208]], "positions": [[-0.371097, 0.001288, 0.004481], [1.653245, 1.609184, 1.612377], [-0.016492, 0.001288, 3.308977], [1.653245, 1.653995, 4.939411], [0.020339, 0.001288, 6.614881], [1.653245, 1.653995, 8.290351], [-0.016492, 0.001288, 9.920786], [1.653245, 1.609184, 11.617386], [-0.016492, 3.305784, 0.004481], [1.653245, 4.936218, 1.657188], [0.006228, 3.303266, 3.306459], [1.653245, 4.95802, 4.961214], [0.009603, 3.300682, 6.614881], [1.653245, 4.95802, 8.268549], [0.006228, 3.303266, 9.923303], [1.653245, 4.936218, 11.572575], [0.020339, 6.611688, 0.004481], [1.653245, 8.287158, 1.657188], [0.009603, 6.611688, 3.303876], [1.653245, 8.265355, 4.961214], [0.00207, 6.611688, 6.614881], [1.653245, 8.265355, 8.268549], [0.009603, 6.611688, 9.925887], [1.653245, 8.287158, 11.572575], [-0.016492, 9.917592, 0.004481], [1.653245, 11.614192, 1.612377], [0.006228, 9.92011, 3.306459], [1.653245, 11.569381, 4.939411], [0.009603, 9.922693, 6.614881], [1.653245, 11.569381, 8.290351], [0.006228, 9.92011, 9.923303], [1.653245, 11.614192, 11.617386], [3.677587, 0.001288, 0.004481], [5.02229, 1.690295, 1.693489], [3.322982, 0.001288, 3.308977], [4.949494, 1.656088, 4.969223], [3.286151, 0.001288, 6.614881], [4.949494, 1.656088, 8.260539], [3.322982, 0.001288, 9.920786], [5.02229, 1.690295, 11.536274], [3.322982, 3.305784, 0.004481], [4.949494, 4.96603, 1.659281], [3.300262, 3.303266, 3.306459], [4.949229, 4.958768, 4.961961], [3.296887, 3.300682, 6.614881], [4.949229, 4.958768, 8.267801], [3.300262, 3.303266, 9.923303], [4.949494, 4.96603, 11.570481], [3.286151, 6.611688, 0.004481], [4.949494, 8.257346, 1.659281], [3.296887, 6.611688, 3.303876], [4.949229, 8.264608, 4.961961], [3.30442, 6.611688, 6.614881], [4.949229, 8.264608, 8.267801], [3.296887, 6.611688, 9.925887], [4.949494, 8.257346, 11.570481], [3.322982, 9.917592, 0.004481], [5.02229, 11.53308, 1.693489], [3.300262, 9.92011, 3.306459], [4.949494, 11.567288, 4.969223], [3.296887, 9.922693, 6.614881], [4.949494, 11.567288, 8.260539], [3.300262, 9.92011, 9.923303], [5.02229, 11.53308, 11.536274], [6.667505, 0.001288, 0.004481], [8.263645, 1.678018, 1.681211], [6.625189, 0.001288, 3.337429], [8.263645, 1.651954, 4.979177], [6.600823, 0.001288, 6.614881], [8.263645, 1.651954, 8.250585], [6.625189, 0.001288, 9.892334], [8.263645, 1.678018, 11.548551], [6.625189, 3.334235, 0.004481], [8.263645, 4.975984, 1.655147], [6.617686, 3.320553, 3.323747], [8.263645, 4.965161, 4.968355], [6.604919, 3.309875, 6.614881], [8.263645, 4.965161, 8.261408], [6.617686, 3.320553, 9.906016], [8.263645, 4.975984, 11.574615], [6.600823, 6.611688, 0.004481], [8.263645, 8.247392, 1.655147], [6.604919, 6.611688, 3.313069], [8.263645, 8.258214, 4.968355], [6.601159, 6.611688, 6.614881], [8.263645, 8.258214, 8.261408], [6.604919, 6.611688, 9.916694], [8.263645, 8.247392, 11.574615], [6.625189, 9.889141, 0.004481], [8.263645, 11.545358, 1.681211], [6.617686, 9.902823, 3.323747], [8.263645, 11.571422, 4.979177], [6.604919, 9.913501, 6.614881], [8.263645, 11.571422, 8.250585], [6.617686, 9.902823, 9.906016], [8.263645, 11.545358, 11.548551], [9.859786, 0.001288, 0.004481], [11.505, 1.690295, 1.693489], [9.902101, 0.001288, 3.337429], [11.577796, 1.656088, 4.969223], [9.926467, 0.001288, 6.614881], [11.577796, 1.656088, 8.260539], [9.902101, 0.001288, 9.892334], [11.505, 1.690295, 11.536274], [9.902101, 3.334235, 0.004481], [11.577796, 4.96603, 1.659281], [9.909604, 3.320553, 3.323747], [11.578061, 4.958768, 4.961961], [9.922371, 3.309875, 6.614881], [11.578061, 4.958768, 8.267801], [9.909604, 3.320553, 9.906016], [11.577796, 4.96603, 11.570481], [9.926467, 6.611688, 0.004481], [11.577796, 8.257346, 1.659281], [9.922371, 6.611688, 3.313069], [11.578061, 8.264608, 4.961961], [9.926131, 6.611688, 6.614881], [11.578061, 8.264608, 8.267801], [9.922371, 6.611688, 9.916694], [11.577796, 8.257346, 11.570481], [9.902101, 9.889141, 0.004481], [11.505, 11.53308, 1.693489], [9.909604, 9.902823, 3.323747], [11.577796, 11.567288, 4.969223], [9.922371, 9.913501, 6.614881], [11.577796, 11.567288, 8.260539], [9.909604, 9.902823, 9.906016], [11.505, 11.53308, 11.536274], [1.653245, 0.001288, 0.004481]]}}, {"cell": "clean Σ11(332) tilt boundary", "k_mesh": [4, 6, 1], "energy_eV": -795537.3763485311, "stress_GPa": [[-1.1712, 0.0, -0.0], [0.0, -0.2354, -0.0], [-0.0, -0.0, 0.5971]], "total_site_moment_bohr_magnetons": 0.0, "start_made_by": "relaxation in the learned potential PET-OMat", "start_angstrom": {"symbols": ["Ta", "Ta", "Ta", "Ta", "Ta", "Ta", "Ta", "Ta", "Ta", "Ta", "Ta", "Ta", "Ta", "Ta", "Ta", "Ta", "Ta", "Ta", "Ta", "Ta", "Ta", "Ta", "Ta", "Ta", "Ta", "Ta", "Ta", "Ta", "Ta", "Ta", "Ta", "Ta", "Ta", "Ta", "Ta", "Ta", "Ta", "Ta", "Ta", "Ta", "Ta", "Ta", "Ta", "Ta", "Ta", "Ta", "Ta", "Ta", "Ta", "Ta", "Ta", "Ta", "Ta", "Ta", "Ta", "Ta", "Ta", "Ta", "Ta", "Ta", "Ta", "Ta", "Ta", "Ta", "Ta", "Ta", "Ta", "Ta", "Ta", "Ta", "Ta", "Ta", "Ta", "Ta", "Ta", "Ta", "Ta", "Ta", "Ta", "Ta"], "cell": [[9.348517, -0.0, 0.0], [0.0, 5.481054, 0.0], [0.0, 0.0, 28.438871]], "positions": [[5.85317, 3.288017, 21.998238], [8.190299, 1.697845, 22.157247], [5.85317, 0.303761, 23.309575], [8.190299, 4.204985, 23.75922], [5.85317, 2.772866, 24.645534], [8.190299, 1.244891, 25.220324], [5.85317, 5.255271, 26.006333], [8.190299, 3.755041, 26.669525], [5.85317, 2.259734, 27.398179], [8.190299, 0.774273, 28.089296], [1.178911, 4.753083, 0.368578], [3.51604, 3.267622, 1.059695], [1.178911, 1.772315, 1.788349], [3.51604, 0.272085, 2.45154], [1.178911, 4.282465, 3.23755], [3.51604, 2.75449, 3.81234], [1.178911, 1.322371, 4.698653], [3.51604, 5.223596, 5.148298], [1.178911, 3.829511, 6.300626], [3.51604, 2.239339, 6.459635], [5.85317, 0.54749, 20.679071], [3.51604, 4.438372, 20.520062], [5.85317, 3.044288, 19.367734], [3.51604, 1.464458, 18.918089], [5.85317, 0.032339, 18.031776], [3.51604, 3.985418, 17.456985], [5.85317, 2.514744, 16.670976], [3.51604, 1.014514, 16.007784], [5.85317, 5.000261, 15.27913], [3.51604, 3.5148, 14.588013], [5.85317, 2.012556, 13.86986], [3.51604, 0.527095, 13.178743], [5.85317, 4.512842, 12.450089], [3.51604, 3.012612, 11.786898], [5.85317, 1.541938, 11.000888], [3.51604, 5.495017, 10.426098], [5.85317, 4.062898, 9.539785], [3.51604, 2.483068, 9.09014], [5.85317, 1.088984, 7.937812], [3.51604, 4.979866, 7.778803], [1.178911, 3.288017, 21.998238], [3.51604, 1.697845, 22.157247], [1.178911, 0.303761, 23.309575], [3.51604, 4.204985, 23.75922], [1.178911, 2.772866, 24.645534], [3.51604, 1.244891, 25.220324], [1.178911, 5.255271, 26.006333], [3.51604, 3.755041, 26.669525], [1.178911, 2.259734, 27.398179], [3.51604, 0.774273, 28.089296], [5.85317, 4.753083, 0.368578], [8.190299, 3.267622, 1.059695], [5.85317, 1.772315, 1.788349], [8.190299, 0.272085, 2.45154], [5.85317, 4.282465, 3.23755], [8.190299, 2.75449, 3.81234], [5.85317, 1.322371, 4.698653], [8.190299, 5.223596, 5.148298], [5.85317, 3.829511, 6.300626], [8.190299, 2.239339, 6.459635], [1.178911, 0.54749, 20.679071], [8.190299, 4.438372, 20.520062], [1.178911, 3.044288, 19.367734], [8.190299, 1.464458, 18.918089], [1.178911, 0.032339, 18.031776], [8.190299, 3.985418, 17.456985], [1.178911, 2.514744, 16.670976], [8.190299, 1.014514, 16.007784], [1.178911, 5.000261, 15.27913], [8.190299, 3.5148, 14.588013], [1.178911, 2.012556, 13.86986], [8.190299, 0.527095, 13.178743], [1.178911, 4.512842, 12.450089], [8.190299, 3.012612, 11.786898], [1.178911, 1.541938, 11.000888], [8.190299, 5.495017, 10.426098], [1.178911, 4.062898, 9.539785], [8.190299, 2.483068, 9.09014], [1.178911, 1.088984, 7.937812], [8.190299, 4.979866, 7.778803]]}, "relaxed_by_dft_angstrom": {"symbols": ["Ta", "Ta", "Ta", "Ta", "Ta", "Ta", "Ta", "Ta", "Ta", "Ta", "Ta", "Ta", "Ta", "Ta", "Ta", "Ta", "Ta", "Ta", "Ta", "Ta", "Ta", "Ta", "Ta", "Ta", "Ta", "Ta", "Ta", "Ta", "Ta", "Ta", "Ta", "Ta", "Ta", "Ta", "Ta", "Ta", "Ta", "Ta", "Ta", "Ta", "Ta", "Ta", "Ta", "Ta", "Ta", "Ta", "Ta", "Ta", "Ta", "Ta", "Ta", "Ta", "Ta", "Ta", "Ta", "Ta", "Ta", "Ta", "Ta", "Ta", "Ta", "Ta", "Ta", "Ta", "Ta", "Ta", "Ta", "Ta", "Ta", "Ta", "Ta", "Ta", "Ta", "Ta", "Ta", "Ta", "Ta", "Ta", "Ta", "Ta"], "cell": [[9.348517, 0.0, 0.0], [0.0, 5.481054, 0.0], [0.0, 0.0, 28.438871]], "positions": [[5.85317, 3.276907, 22.007312], [8.190299, 1.690925, 22.125969], [5.85317, 0.286751, 23.280063], [8.190299, 4.209502, 23.778379], [5.85317, 2.76092, 24.634595], [8.190299, 1.24872, 25.24678], [5.85317, 5.25203, 25.992654], [8.190299, 3.761861, 26.69059], [5.85317, 2.259478, 27.392755], [8.190299, 0.776285, 28.102519], [1.178911, 4.751072, 0.355355], [3.51604, 3.267878, 1.065118], [1.178911, 1.765496, 1.767283], [3.51604, 0.275326, 2.46522], [1.178911, 4.278636, 3.211094], [3.51604, 2.766436, 3.823278], [1.178911, 1.317854, 4.679494], [3.51604, 5.240605, 5.17781], [1.178911, 3.836431, 6.331905], [3.51604, 2.250449, 6.450561], [5.85317, 0.53638, 20.669997], [3.51604, 4.431452, 20.55134], [5.85317, 3.027278, 19.397246], [3.51604, 1.468975, 18.89893], [5.85317, 0.020393, 18.042714], [3.51604, 3.989247, 17.430529], [5.85317, 2.511503, 16.684655], [3.51604, 1.021334, 15.986719], [5.85317, 5.000005, 15.284554], [3.51604, 3.516812, 14.57479], [5.85317, 2.010545, 13.883083], [3.51604, 0.527351, 13.17332], [5.85317, 4.506023, 12.471155], [3.51604, 3.015853, 11.773218], [5.85317, 1.538109, 11.027344], [3.51604, 5.506963, 10.41516], [5.85317, 4.058381, 9.558944], [3.51604, 2.500078, 9.060628], [5.85317, 1.095904, 7.906533], [3.51604, 4.990976, 7.787877], [1.178911, 3.276907, 22.007312], [3.51604, 1.690925, 22.125969], [1.178911, 0.286751, 23.280063], [3.51604, 4.209502, 23.778379], [1.178911, 2.76092, 24.634595], [3.51604, 1.24872, 25.24678], [1.178911, 5.25203, 25.992654], [3.51604, 3.761861, 26.69059], [1.178911, 2.259478, 27.392755], [3.51604, 0.776285, 28.102519], [5.85317, 4.751072, 0.355355], [8.190299, 3.267878, 1.065118], [5.85317, 1.765496, 1.767283], [8.190299, 0.275326, 2.46522], [5.85317, 4.278636, 3.211094], [8.190299, 2.766436, 3.823278], [5.85317, 1.317854, 4.679494], [8.190299, 5.240605, 5.17781], [5.85317, 3.836431, 6.331905], [8.190299, 2.250449, 6.450561], [1.178911, 0.53638, 20.669997], [8.190299, 4.431452, 20.55134], [1.178911, 3.027278, 19.397246], [8.190299, 1.468975, 18.89893], [1.178911, 0.020393, 18.042714], [8.190299, 3.989247, 17.430529], [1.178911, 2.511503, 16.684655], [8.190299, 1.021334, 15.986719], [1.178911, 5.000005, 15.284554], [8.190299, 3.516812, 14.57479], [1.178911, 2.010545, 13.883083], [8.190299, 0.527351, 13.17332], [1.178911, 4.506023, 12.471155], [8.190299, 3.015853, 11.773218], [1.178911, 1.538109, 11.027344], [8.190299, 5.506963, 10.41516], [1.178911, 4.058381, 9.558944], [8.190299, 2.500078, 9.060628], [1.178911, 1.095904, 7.906533], [8.190299, 4.990976, 7.787877]]}}, {"cell": "Σ11(332) tilt boundary with one O", "site": "interstitial, with like sites only 3.07 Å apart, 5 neighbours at 2.07–2.14 Å and the next at 3.46", "energy_from_the_grain_eV": -0.418, "k_mesh": [4, 6, 1], "energy_eV": -796107.9057478685, "stress_GPa": [[-1.4783, -0.0, -0.0], [-0.0, -0.8946, 0.1869], [-0.0, 0.1869, -1.0426]], "total_site_moment_bohr_magnetons": 0.0, "start_made_by": "relaxation in the learned potential PET-OMat", "start_angstrom": {"symbols": ["Ta", "Ta", "Ta", "Ta", "Ta", "Ta", "Ta", "Ta", "Ta", "Ta", "Ta", "Ta", "Ta", "Ta", "Ta", "Ta", "Ta", "Ta", "Ta", "Ta", "Ta", "Ta", "Ta", "Ta", "Ta", "Ta", "Ta", "Ta", "Ta", "Ta", "Ta", "Ta", "Ta", "Ta", "Ta", "Ta", "Ta", "Ta", "Ta", "Ta", "Ta", "Ta", "Ta", "Ta", "Ta", "Ta", "Ta", "Ta", "Ta", "Ta", "Ta", "Ta", "Ta", "Ta", "Ta", "Ta", "Ta", "Ta", "Ta", "Ta", "Ta", "Ta", "Ta", "Ta", "Ta", "Ta", "Ta", "Ta", "Ta", "Ta", "Ta", "Ta", "Ta", "Ta", "Ta", "Ta", "Ta", "Ta", "Ta", "Ta", "O"], "cell": [[9.348517, 0.0, 0.0], [0.0, 5.481054, 0.0], [0.0, 0.0, 28.438871]], "positions": [[5.850706, 3.278591, 22.008939], [8.188226, 1.694859, 22.115342], [5.850706, 0.292051, 23.27116], [8.18903, 4.218721, 23.763922], [5.850706, 2.767624, 24.621062], [8.190719, 1.259307, 25.226956], [5.850706, 5.261937, 25.968717], [8.192377, 3.774723, 26.664898], [5.850706, 2.27071, 27.356313], [8.199744, 0.7905, 28.071676], [1.176447, 4.772904, 0.336847], [3.495038, 3.285308, 1.033222], [1.176447, 1.78412, 1.747984], [3.514664, 0.302649, 2.427791], [1.176447, 4.297153, 3.208941], [3.496243, 2.795235, 3.807099], [1.176447, 1.371878, 4.693886], [3.424501, 5.265788, 5.15982], [1.176447, 3.717812, 6.492585], [3.692687, 2.233175, 6.4752], [5.850706, 0.531365, 20.673568], [3.513317, 4.427583, 20.557106], [5.850706, 3.018472, 19.409874], [3.512971, 1.46107, 18.913014], [5.850706, 0.006895, 18.058878], [3.511313, 3.976658, 17.452727], [5.850706, 2.49677, 16.709726], [3.510383, 1.004733, 16.015752], [5.850706, 4.981002, 15.319031], [3.509579, 3.49695, 14.609211], [5.850706, 1.985045, 13.931977], [3.498972, 0.504644, 13.212955], [5.850706, 4.475383, 12.531874], [3.500743, 2.998274, 11.819398], [5.850706, 1.508132, 11.159352], [3.54025, 5.473681, 10.4474], [5.850706, 3.970522, 9.655589], [3.414456, 2.462818, 9.091658], [5.850706, 1.107557, 8.273218], [3.573986, 4.957586, 7.791552], [1.176447, 3.280435, 22.010842], [3.513185, 1.694859, 22.115342], [1.176447, 0.295394, 23.274292], [3.512381, 4.218721, 23.763922], [1.176447, 2.771727, 24.624872], [3.510692, 1.259307, 25.226956], [1.176447, 5.266964, 25.977492], [3.509034, 3.774723, 26.664898], [1.176447, 2.279155, 27.374573], [3.501668, 0.7905, 28.071676], [5.850706, 4.763399, 0.304007], [8.206374, 3.285308, 1.033222], [5.850706, 1.784192, 1.673456], [8.186747, 0.302649, 2.427791], [5.850706, 4.271631, 3.093765], [8.205168, 2.795235, 3.807099], [5.850706, 1.32272, 4.484551], [8.27691, 5.265788, 5.15982], [5.850706, 4.211336, 6.06041], [8.008724, 2.233175, 6.4752], [1.176447, 0.532082, 20.675514], [8.188094, 4.427583, 20.557106], [1.176447, 3.019577, 19.409865], [8.18844, 1.46107, 18.913014], [1.176447, 0.009819, 18.059123], [8.190098, 3.976658, 17.452727], [1.176447, 2.498334, 16.706812], [8.191028, 1.004733, 16.015752], [1.176447, 4.985722, 15.309438], [8.191833, 3.49695, 14.609211], [1.176447, 1.995912, 13.911097], [8.202439, 0.504644, 13.212955], [1.176447, 4.489954, 12.510432], [8.200669, 2.998274, 11.819398], [1.176447, 1.510577, 11.047628], [8.161161, 5.473681, 10.4474], [1.176447, 4.085031, 9.613651], [8.286956, 2.462818, 9.091658], [1.176447, 1.020845, 7.768619], [8.127426, 4.957586, 7.791552], [5.850706, 2.182254, 6.44989]]}, "relaxed_by_dft_angstrom": {"symbols": ["Ta", "Ta", "Ta", "Ta", "Ta", "Ta", "Ta", "Ta", "Ta", "Ta", "Ta", "Ta", "Ta", "Ta", "Ta", "Ta", "Ta", "Ta", "Ta", "Ta", "Ta", "Ta", "Ta", "Ta", "Ta", "Ta", "Ta", "Ta", "Ta", "Ta", "Ta", "Ta", "Ta", "Ta", "Ta", "Ta", "Ta", "Ta", "Ta", "Ta", "Ta", "Ta", "Ta", "Ta", "Ta", "Ta", "Ta", "Ta", "Ta", "Ta", "Ta", "Ta", "Ta", "Ta", "Ta", "Ta", "Ta", "Ta", "Ta", "Ta", "Ta", "Ta", "Ta", "Ta", "Ta", "Ta", "Ta", "Ta", "Ta", "Ta", "Ta", "Ta", "Ta", "Ta", "Ta", "Ta", "Ta", "Ta", "Ta", "Ta", "O"], "cell": [[9.348517, 0.0, 0.0], [0.0, 5.481054, 0.0], [0.0, 0.0, 28.438871]], "positions": [[5.850706, 3.276586, 22.009323], [8.188261, 1.692732, 22.117639], [5.850706, 0.290407, 23.276632], [8.19003, 4.217621, 23.761575], [5.850706, 2.768496, 24.619404], [8.189039, 1.262857, 25.219992], [5.850706, 5.263084, 25.967183], [8.192729, 3.779582, 26.661032], [5.850706, 2.278865, 27.347896], [8.198832, 0.796857, 28.064836], [1.176447, 4.774502, 0.328104], [3.497017, 3.294437, 1.026214], [1.176447, 1.786526, 1.750096], [3.509953, 0.309632, 2.40819], [1.176447, 4.294047, 3.216558], [3.484457, 2.794933, 3.792704], [1.176447, 1.364356, 4.703123], [3.434242, 5.249542, 5.121022], [1.176447, 3.720817, 6.457892], [3.708, 2.238235, 6.474711], [5.850706, 0.528578, 20.681772], [3.513849, 4.42442, 20.552103], [5.850706, 3.013541, 19.415125], [3.51279, 1.458667, 18.914766], [5.850706, 0.002451, 18.067438], [3.513017, 3.976311, 17.456703], [5.850706, 2.492465, 16.718835], [3.511782, 1.004617, 16.022683], [5.850706, 4.981455, 15.332407], [3.511912, 3.496179, 14.618886], [5.850706, 1.986286, 13.940814], [3.499123, 0.501054, 13.218594], [5.850706, 4.47346, 12.528782], [3.502387, 2.989812, 11.835581], [5.850706, 1.502605, 11.143528], [3.527073, 5.45178, 10.457669], [5.850706, 3.993986, 9.659711], [3.417091, 2.436198, 9.117668], [5.850706, 1.142346, 8.28177], [3.579396, 4.945344, 7.786983], [1.176447, 3.274025, 22.006462], [3.513151, 1.692732, 22.117639], [1.176447, 0.291977, 23.272605], [3.511382, 4.217621, 23.761575], [1.176447, 2.772214, 24.619737], [3.512372, 1.262857, 25.219992], [1.176447, 5.268282, 25.972505], [3.508682, 3.779582, 26.661032], [1.176447, 2.281312, 27.369277], [3.502579, 0.796857, 28.064836], [5.850706, 4.769937, 0.296717], [8.204395, 3.294437, 1.026214], [5.850706, 1.792991, 1.675667], [8.191459, 0.309632, 2.40819], [5.850706, 4.305832, 3.115404], [8.216955, 2.794933, 3.792704], [5.850706, 1.382539, 4.486662], [8.267169, 5.249542, 5.121022], [5.850706, 4.249301, 6.065079], [7.993411, 2.238235, 6.474711], [1.176447, 0.52592, 20.677192], [8.187562, 4.42442, 20.552103], [1.176447, 3.014297, 19.411772], [8.188621, 1.458667, 18.914766], [1.176447, 0.007693, 18.062027], [8.188394, 3.976311, 17.456703], [1.176447, 2.496425, 16.712951], [8.18963, 1.004617, 16.022683], [1.176447, 4.98288, 15.311094], [8.189499, 3.496179, 14.618886], [1.176447, 1.996981, 13.918749], [8.202288, 0.501054, 13.218594], [1.176447, 4.478269, 12.506141], [8.199024, 2.989812, 11.835581], [1.176447, 1.487893, 11.054408], [8.174338, 5.45178, 10.457669], [1.176447, 4.057806, 9.588443], [8.28432, 2.436198, 9.117668], [1.176447, 1.015612, 7.822204], [8.122016, 4.945344, 7.786983], [5.850706, 2.212839, 6.432661]]}}, {"cell": "Σ11(332) tilt boundary with one O", "site": "interstitial, with like sites only 2.12 Å apart, 6 neighbours at 2.12–2.24 Å and the next at 3.63", "energy_from_the_grain_eV": -0.344, "k_mesh": [4, 6, 1], "energy_eV": -796107.8678380671, "stress_GPa": [[-2.0004, -0.0961, 0.1518], [-0.0961, -0.6905, 0.0147], [0.1518, 0.0147, -0.2008]], "total_site_moment_bohr_magnetons": 0.0, "start_made_by": "relaxation in the learned potential PET-OMat", "start_angstrom": {"symbols": ["Ta", "Ta", "Ta", "Ta", "Ta", "Ta", "Ta", "Ta", "Ta", "Ta", "Ta", "Ta", "Ta", "Ta", "Ta", "Ta", "Ta", "Ta", "Ta", "Ta", "Ta", "Ta", "Ta", "Ta", "Ta", "Ta", "Ta", "Ta", "Ta", "Ta", "Ta", "Ta", "Ta", "Ta", "Ta", "Ta", "Ta", "Ta", "Ta", "Ta", "Ta", "Ta", "Ta", "Ta", "Ta", "Ta", "Ta", "Ta", "Ta", "Ta", "Ta", "Ta", "Ta", "Ta", "Ta", "Ta", "Ta", "Ta", "Ta", "Ta", "Ta", "Ta", "Ta", "Ta", "Ta", "Ta", "Ta", "Ta", "Ta", "Ta", "Ta", "Ta", "Ta", "Ta", "Ta", "Ta", "Ta", "Ta", "Ta", "Ta", "O"], "cell": [[9.348517, 0.0, 0.0], [0.0, 5.481054, 0.0], [0.0, 0.0, 28.438871]], "positions": [[5.865491, 3.27572, 22.013978], [8.204497, 1.690686, 22.130228], [5.877297, 0.284664, 23.279109], [8.215209, 4.20947, 23.777435], [5.880815, 2.758545, 24.633467], [8.218712, 1.248204, 25.241691], [5.882991, 5.251788, 25.986326], [8.222569, 3.760955, 26.680519], [5.88573, 2.259137, 27.382701], [8.225631, 0.775074, 28.086868], [1.217764, 4.7518, 0.344336], [3.55225, 3.266112, 1.058935], [1.219833, 1.767458, 1.746012], [3.555673, 0.276565, 2.451321], [1.225312, 4.274678, 3.198212], [3.579938, 2.760978, 3.816485], [1.222047, 1.33961, 4.639928], [3.522776, 5.228378, 5.170149], [1.21383, 3.787939, 6.404903], [3.495771, 2.206631, 6.43137], [5.85294, 0.541383, 20.675864], [3.515862, 4.436611, 20.569364], [5.845371, 3.032601, 19.40905], [3.507165, 1.473206, 18.916892], [5.840306, 0.023237, 18.056363], [3.501066, 3.990215, 17.453612], [5.837515, 2.514036, 16.703673], [3.496842, 1.021177, 16.014338], [5.834383, 5.000647, 15.310811], [3.4919, 3.515041, 14.606857], [5.833448, 2.007397, 13.909256], [3.483841, 0.519052, 13.212228], [5.837907, 4.512774, 12.516472], [3.484636, 3.011436, 11.827363], [5.82541, 1.530322, 11.096703], [3.500002, 5.472037, 10.444647], [5.854166, 4.038375, 9.612063], [3.323006, 2.428854, 9.160828], [5.867878, 1.205567, 8.12816], [3.588551, 5.006461, 7.795104], [1.192134, 3.275986, 22.013964], [3.53027, 1.689446, 22.134311], [1.204331, 0.28491, 23.280108], [3.540927, 4.208962, 23.780051], [1.207876, 2.759493, 24.633683], [3.543574, 1.248549, 25.244743], [1.210243, 5.251941, 25.987332], [3.547058, 3.761667, 26.684297], [1.213792, 2.25986, 27.385206], [3.551753, 0.775572, 28.092908], [5.889303, 4.748696, 0.338809], [8.231733, 3.265115, 1.046478], [5.893631, 1.760989, 1.751339], [8.237873, 0.277055, 2.437698], [5.900625, 4.281893, 3.162209], [8.214215, 2.764439, 3.801724], [5.897321, 1.277065, 4.675957], [8.302679, 5.233005, 5.141495], [5.931939, 3.88031, 6.174848], [8.184766, 2.224117, 6.428941], [1.177994, 0.541333, 20.676701], [8.189973, 4.436389, 20.566122], [1.16903, 3.032942, 19.40909], [8.18152, 1.473741, 18.91375], [1.163254, 0.023983, 18.057633], [8.176664, 3.991837, 17.449624], [1.158187, 2.513778, 16.703848], [8.172334, 1.0236, 16.006694], [1.154845, 5.002532, 15.307877], [8.169495, 3.520148, 14.593269], [1.149604, 2.01176, 13.910967], [8.176572, 0.533116, 13.188193], [1.143962, 4.505092, 12.509119], [8.158122, 3.03582, 11.780655], [1.144817, 1.529284, 11.052502], [8.160855, 5.526586, 10.398749], [1.14792, 4.073552, 9.594365], [8.209174, 2.526032, 9.04712], [1.162648, 1.033336, 7.850881], [8.148412, 5.008701, 7.744102], [4.834682, 3.177788, 7.84552]]}, "relaxed_by_dft_angstrom": {"symbols": ["Ta", "Ta", "Ta", "Ta", "Ta", "Ta", "Ta", "Ta", "Ta", "Ta", "Ta", "Ta", "Ta", "Ta", "Ta", "Ta", "Ta", "Ta", "Ta", "Ta", "Ta", "Ta", "Ta", "Ta", "Ta", "Ta", "Ta", "Ta", "Ta", "Ta", "Ta", "Ta", "Ta", "Ta", "Ta", "Ta", "Ta", "Ta", "Ta", "Ta", "Ta", "Ta", "Ta", "Ta", "Ta", "Ta", "Ta", "Ta", "Ta", "Ta", "Ta", "Ta", "Ta", "Ta", "Ta", "Ta", "Ta", "Ta", "Ta", "Ta", "Ta", "Ta", "Ta", "Ta", "Ta", "Ta", "Ta", "Ta", "Ta", "Ta", "Ta", "Ta", "Ta", "Ta", "Ta", "Ta", "Ta", "Ta", "Ta", "Ta", "O"], "cell": [[9.348517, 0.0, 0.0], [0.0, 5.481054, 0.0], [0.0, 0.0, 28.438871]], "positions": [[5.868307, 3.278038, 22.012702], [8.2058, 1.693855, 22.126772], [5.882958, 0.289451, 23.281237], [8.218347, 4.211932, 23.774633], [5.886273, 2.761549, 24.633334], [8.223507, 1.251237, 25.23964], [5.889705, 5.253214, 25.987773], [8.228193, 3.764051, 26.680439], [5.892586, 2.261184, 27.381446], [8.233209, 0.778156, 28.086197], [1.22284, 4.754744, 0.338667], [3.557615, 3.274114, 1.057723], [1.226739, 1.766102, 1.745485], [3.567336, 0.283153, 2.447542], [1.229194, 4.281262, 3.185399], [3.570355, 2.770536, 3.805748], [1.237113, 1.339259, 4.657335], [3.537823, 5.234435, 5.156982], [1.208784, 3.803506, 6.372059], [3.47912, 2.196033, 6.427746], [5.852953, 0.534809, 20.677332], [3.517329, 4.430188, 20.555454], [5.843651, 3.025819, 19.409946], [3.505954, 1.470808, 18.913777], [5.837412, 0.019482, 18.055334], [3.499493, 3.988708, 17.450594], [5.840625, 2.51229, 16.702618], [3.499337, 1.01979, 16.017477], [5.839514, 5.002042, 15.309441], [3.495624, 3.517835, 14.617923], [5.835756, 2.010558, 13.904079], [3.490558, 0.520738, 13.222664], [5.835022, 4.514068, 12.49864], [3.476769, 3.005769, 11.856414], [5.818696, 1.523356, 11.065215], [3.47993, 5.459777, 10.462082], [5.832018, 4.037453, 9.577193], [3.298618, 2.38927, 9.203141], [5.836065, 1.196087, 8.09058], [3.554849, 4.956053, 7.792575], [1.196949, 3.278332, 22.014039], [3.533511, 1.692248, 22.130762], [1.206878, 0.287879, 23.283231], [3.544401, 4.21196, 23.775249], [1.214152, 2.763097, 24.633647], [3.550996, 1.250517, 25.242698], [1.216575, 5.254247, 25.986079], [3.554886, 3.762533, 26.682445], [1.219332, 2.26137, 27.381199], [3.560103, 0.778803, 28.091224], [5.896057, 4.75203, 0.341388], [8.237779, 3.268711, 1.049129], [5.90097, 1.764002, 1.757301], [8.243679, 0.279151, 2.435574], [5.906638, 4.288603, 3.17868], [8.232925, 2.761434, 3.806161], [5.899421, 1.305985, 4.666681], [8.304284, 5.234571, 5.126945], [5.928454, 3.877546, 6.211859], [8.202746, 2.237222, 6.437553], [1.180418, 0.536753, 20.682612], [8.191155, 4.433917, 20.561522], [1.164531, 3.02571, 19.412637], [8.179462, 1.470254, 18.910135], [1.160217, 0.020942, 18.06206], [8.1726, 3.993504, 17.447142], [1.157429, 2.511816, 16.709491], [8.173122, 1.024673, 16.003032], [1.153388, 5.001767, 15.309972], [8.16753, 3.52098, 14.59115], [1.152017, 2.01533, 13.919108], [8.176795, 0.5339, 13.182083], [1.146976, 4.50714, 12.507447], [8.158071, 3.034492, 11.777406], [1.144161, 1.531871, 11.05782], [8.164863, 5.522972, 10.39037], [1.132164, 4.071414, 9.599107], [8.187122, 2.52245, 9.061273], [1.158865, 1.048083, 7.90114], [8.152101, 5.013049, 7.733563], [4.80274, 3.173275, 7.864249]]}}, {"cell": "Σ11(332) tilt boundary with one O", "site": "interstitial, with like sites only 2.30 Å apart, 6 neighbours at 2.03–2.29 Å and the next at 3.61", "energy_from_the_grain_eV": 0.05, "k_mesh": [4, 6, 1], "energy_eV": -796107.4708496757, "stress_GPa": [[-2.2847, -0.2291, 0.2426], [-0.2291, -0.8201, 0.0581], [0.2426, 0.0581, -0.3165]], "total_site_moment_bohr_magnetons": 0.0, "start_made_by": "relaxation in the learned potential PET-OMat", "start_angstrom": {"symbols": ["Ta", "Ta", "Ta", "Ta", "Ta", "Ta", "Ta", "Ta", "Ta", "Ta", "Ta", "Ta", "Ta", "Ta", "Ta", "Ta", "Ta", "Ta", "Ta", "Ta", "Ta", "Ta", "Ta", "Ta", "Ta", "Ta", "Ta", "Ta", "Ta", "Ta", "Ta", "Ta", "Ta", "Ta", "Ta", "Ta", "Ta", "Ta", "Ta", "Ta", "Ta", "Ta", "Ta", "Ta", "Ta", "Ta", "Ta", "Ta", "Ta", "Ta", "Ta", "Ta", "Ta", "Ta", "Ta", "Ta", "Ta", "Ta", "Ta", "Ta", "Ta", "Ta", "Ta", "Ta", "Ta", "Ta", "Ta", "Ta", "Ta", "Ta", "Ta", "Ta", "Ta", "Ta", "Ta", "Ta", "Ta", "Ta", "Ta", "Ta", "O"], "cell": [[9.348517, 0.0, 0.0], [0.0, 5.481054, 0.0], [0.0, 0.0, 28.438871]], "positions": [[5.841016, 3.266114, 22.030553], [8.177445, 1.681759, 22.137621], [5.858408, 0.277985, 23.294267], [8.197079, 4.203587, 23.79037], [5.867297, 2.752017, 24.648472], [8.203032, 1.240459, 25.256782], [5.871461, 5.244273, 26.000393], [8.210847, 3.753567, 26.694278], [5.876547, 2.251224, 27.396528], [8.218439, 0.766396, 28.099519], [1.212835, 4.743842, 0.363595], [3.549503, 3.259317, 1.064281], [1.222141, 1.756943, 1.777187], [3.555885, 0.265127, 2.462386], [1.232, 4.27018, 3.218971], [3.561675, 2.757191, 3.810323], [1.242879, 1.289181, 4.708749], [3.599011, 5.230812, 5.171539], [1.267636, 3.840563, 6.384812], [3.584965, 2.262849, 6.430179], [5.818525, 0.522153, 20.690975], [3.479459, 4.413758, 20.587041], [5.803257, 3.010257, 19.426315], [3.462354, 1.450965, 18.944891], [5.801249, -0.001884, 18.064581], [3.451928, 3.961905, 17.48632], [5.799412, 2.498794, 16.712853], [3.450811, 0.999495, 16.088831], [5.783357, 4.973051, 15.299366], [3.455066, 3.435402, 14.65205], [5.811055, 1.990651, 13.868156], [3.264707, 0.408154, 13.409122], [5.846873, 4.546984, 12.465751], [3.530033, 3.000277, 11.808353], [6.061714, 1.65797, 10.763566], [3.540631, 5.549476, 10.456067], [5.931208, 4.170028, 9.507495], [3.608021, 2.573222, 9.045766], [5.958928, 1.130431, 7.77331], [3.587334, 5.048954, 7.783817], [1.163572, 3.268267, 22.048046], [3.504633, 1.681085, 22.141808], [1.188387, 0.282016, 23.310475], [3.524485, 4.20142, 23.79489], [1.193706, 2.754385, 24.659736], [3.530962, 1.241223, 25.259321], [1.198786, 5.246032, 26.009632], [3.53724, 3.754724, 26.698979], [1.205238, 2.252604, 27.404212], [3.542981, 0.767985, 28.106758], [5.882796, 4.74363, 0.354383], [8.226269, 3.256843, 1.052784], [5.889871, 1.759177, 1.758401], [8.233949, 0.261364, 2.442743], [5.898363, 4.276092, 3.205739], [8.242849, 2.75115, 3.784238], [5.909255, 1.328068, 4.653018], [8.231023, 5.22374, 5.132118], [5.9372, 3.840366, 6.350446], [8.299753, 2.253769, 6.384513], [1.135581, 0.512573, 20.713088], [8.148136, 4.413585, 20.562294], [1.115671, 3.001692, 19.448564], [8.131855, 1.452909, 18.919079], [1.103437, -0.007399, 18.100542], [8.130056, 3.974004, 17.449468], [1.092464, 2.480544, 16.749556], [8.101838, 1.010599, 16.006364], [1.103082, 4.973545, 15.340256], [8.114335, 3.507334, 14.588003], [1.080924, 2.010576, 13.949021], [8.155189, 0.532775, 13.172385], [1.127303, 4.482662, 12.497343], [8.216092, 3.051263, 11.760061], [1.219508, 1.552943, 11.083144], [8.287572, 5.550912, 10.366706], [1.262491, 4.084988, 9.597902], [8.286452, 2.577663, 8.99339], [1.296277, 1.156076, 8.016063], [8.330784, 5.054672, 7.721943], [4.731679, 1.044713, 12.141068]]}, "relaxed_by_dft_angstrom": {"symbols": ["Ta", "Ta", "Ta", "Ta", "Ta", "Ta", "Ta", "Ta", "Ta", "Ta", "Ta", "Ta", "Ta", "Ta", "Ta", "Ta", "Ta", "Ta", "Ta", "Ta", "Ta", "Ta", "Ta", "Ta", "Ta", "Ta", "Ta", "Ta", "Ta", "Ta", "Ta", "Ta", "Ta", "Ta", "Ta", "Ta", "Ta", "Ta", "Ta", "Ta", "Ta", "Ta", "Ta", "Ta", "Ta", "Ta", "Ta", "Ta", "Ta", "Ta", "Ta", "Ta", "Ta", "Ta", "Ta", "Ta", "Ta", "Ta", "Ta", "Ta", "Ta", "Ta", "Ta", "Ta", "Ta", "Ta", "Ta", "Ta", "Ta", "Ta", "Ta", "Ta", "Ta", "Ta", "Ta", "Ta", "Ta", "Ta", "Ta", "Ta", "O"], "cell": [[9.348517, 0.0, 0.0], [0.0, 5.481054, 0.0], [0.0, 0.0, 28.438871]], "positions": [[5.847029, 3.265762, 22.02583], [8.175966, 1.68076, 22.13746], [5.861909, 0.279359, 23.295913], [8.197833, 4.204948, 23.786847], [5.87222, 2.753918, 24.646355], [8.208419, 1.240753, 25.25528], [5.877851, 5.245271, 26.000298], [8.215844, 3.755397, 26.69436], [5.881269, 2.252546, 27.395502], [8.222894, 0.770675, 28.101069], [1.217145, 4.74828, 0.361516], [3.554096, 3.266929, 1.068422], [1.223534, 1.7644, 1.771254], [3.55809, 0.277082, 2.468992], [1.230694, 4.281707, 3.211863], [3.563926, 2.774065, 3.821933], [1.245372, 1.313889, 4.691157], [3.588088, 5.252511, 5.177396], [1.261906, 3.851288, 6.34068], [3.588358, 2.272762, 6.446469], [5.821487, 0.520384, 20.692558], [3.482859, 4.415202, 20.579828], [5.805309, 3.007001, 19.422687], [3.462991, 1.458054, 18.947335], [5.80415, 0.001318, 18.065004], [3.457197, 3.964878, 17.49518], [5.794987, 2.491409, 16.705672], [3.444127, 0.987025, 16.100629], [5.786595, 4.965035, 15.302915], [3.448598, 3.436387, 14.668303], [5.796862, 1.994362, 13.853593], [3.25909, 0.400137, 13.419645], [5.821951, 4.563845, 12.451636], [3.533448, 2.974758, 11.813653], [6.072346, 1.649455, 10.767508], [3.559976, 5.53703, 10.457302], [5.927245, 4.143369, 9.514017], [3.589028, 2.553498, 9.059955], [5.946492, 1.127658, 7.821513], [3.58872, 5.026403, 7.785566], [1.165926, 3.265751, 22.04649], [3.505972, 1.683855, 22.142822], [1.193571, 0.284387, 23.313311], [3.527298, 4.202396, 23.794229], [1.198747, 2.756147, 24.659656], [3.536408, 1.241884, 25.257911], [1.205638, 5.246158, 26.010618], [3.544609, 3.756018, 26.698956], [1.209789, 2.254421, 27.402445], [3.549715, 0.771675, 28.106727], [5.886164, 4.747001, 0.353686], [8.230395, 3.266092, 1.058302], [5.893338, 1.764086, 1.759764], [8.235282, 0.274715, 2.448956], [5.90051, 4.281405, 3.200545], [8.243066, 2.765675, 3.80057], [5.907577, 1.332583, 4.655173], [8.238755, 5.245996, 5.134981], [5.933143, 3.855321, 6.310347], [8.285582, 2.268828, 6.412057], [1.135264, 0.506285, 20.717313], [8.15354, 4.408801, 20.551404], [1.118423, 2.99942, 19.449268], [8.137179, 1.451804, 18.91342], [1.107693, -0.007764, 18.106508], [8.133234, 3.969006, 17.444113], [1.097874, 2.471818, 16.752122], [8.102992, 0.998148, 16.00062], [1.09842, 4.963437, 15.337241], [8.110984, 3.49887, 14.592962], [1.078382, 2.007502, 13.94802], [8.166221, 0.530586, 13.175346], [1.132011, 4.475829, 12.486963], [8.218452, 3.059973, 11.77426], [1.197155, 1.559871, 11.061072], [8.285665, 5.528885, 10.369672], [1.259415, 4.088481, 9.592919], [8.292563, 2.557455, 9.024087], [1.276259, 1.128186, 7.947321], [8.303981, 5.042686, 7.724279], [4.714973, 1.042811, 12.144359]]}}, {"cell": "clean Σ5(310) tilt boundary", "k_mesh": [3, 3, 2], "energy_eV": -1073966.1591123475, "stress_GPa": [[4.445, -0.6152, -0.0], [-0.6152, 2.4712, -0.0], [-0.0, -0.0, -0.3537]], "total_site_moment_bohr_magnetons": 0.0, "start_made_by": "relaxation in the learned potential PET-OMat", "start_angstrom": {"symbols": ["Ta", "Ta", "Ta", "Ta", "Ta", "Ta", "Ta", "Ta", "Ta", "Ta", "Ta", "Ta", "Ta", "Ta", "Ta", "Ta", "Ta", "Ta", "Ta", "Ta", "Ta", "Ta", "Ta", "Ta", "Ta", "Ta", "Ta", "Ta", "Ta", "Ta", "Ta", "Ta", "Ta", "Ta", "Ta", "Ta", "Ta", "Ta", "Ta", "Ta", "Ta", "Ta", "Ta", "Ta", "Ta", "Ta", "Ta", "Ta", "Ta", "Ta", "Ta", "Ta", "Ta", "Ta", "Ta", "Ta", "Ta", "Ta", "Ta", "Ta", "Ta", "Ta", "Ta", "Ta", "Ta", "Ta", "Ta", "Ta", "Ta", "Ta", "Ta", "Ta", "Ta", "Ta", "Ta", "Ta", "Ta", "Ta", "Ta", "Ta", "Ta", "Ta", "Ta", "Ta", "Ta", "Ta", "Ta", "Ta", "Ta", "Ta", "Ta", "Ta", "Ta", "Ta", "Ta", "Ta", "Ta", "Ta", "Ta", "Ta", "Ta", "Ta", "Ta", "Ta", "Ta", "Ta", "Ta", "Ta"], "cell": [[9.9156, 0.0, 0.0], [0.0, 10.45196, 0.0], [0.0, 0.0, 19.384134]], "positions": [[1.905677, 3.169323, 15.113275], [3.270764, 1.072866, 16.340495], [3.306898, 4.195458, 17.277204], [1.675744, 2.128927, 18.342843], [9.922451, 0.007897, 19.390489], [3.295758, 3.112848, 1.054], [1.664604, 1.046316, 2.11964], [1.700738, 4.168909, 3.056348], [3.065825, 2.072451, 4.283569], [1.079377, 0.556333, 13.975636], [4.097064, 3.685856, 12.748415], [2.480598, 1.582468, 11.811707], [2.502044, 4.741917, 10.746067], [0.833151, 2.620887, 9.698422], [2.469458, 0.499858, 8.650776], [2.490904, 3.659306, 7.585136], [0.874438, 1.555919, 6.648428], [3.892125, 4.685441, 5.421208], [3.558277, 8.395303, 15.113275], [4.923364, 6.298846, 16.340495], [4.959498, 9.421438, 17.277204], [3.328344, 7.354907, 18.342843], [1.659451, 5.233877, 19.390489], [4.948358, 8.338828, 1.054], [3.317204, 6.272296, 2.11964], [3.353338, 9.394889, 3.056348], [4.718425, 7.298431, 4.283569], [2.731977, 5.782313, 13.975636], [5.749664, 8.911836, 12.748415], [4.133198, 6.808448, 11.811707], [4.154644, 9.967897, 10.746067], [2.485751, 7.846867, 9.698422], [4.122058, 5.725838, 8.650776], [4.143504, 8.885286, 7.585136], [2.527038, 6.781899, 6.648428], [5.544725, 9.911421, 5.421208], [5.210877, 3.169323, 15.113275], [6.575964, 1.072866, 16.340495], [6.612098, 4.195458, 17.277204], [4.980944, 2.128927, 18.342843], [3.312051, 0.007897, 19.390489], [6.600958, 3.112848, 1.054], [4.969804, 1.046316, 2.11964], [5.005938, 4.168909, 3.056348], [6.371025, 2.072451, 4.283569], [4.384577, 0.556333, 13.975636], [7.402264, 3.685856, 12.748415], [5.785798, 1.582468, 11.811707], [5.807244, 4.741917, 10.746067], [4.138351, 2.620887, 9.698422], [5.774658, 0.499858, 8.650776], [5.796104, 3.659306, 7.585136], [4.179638, 1.555919, 6.648428], [7.197325, 4.685441, 5.421208], [6.863477, 8.395303, 15.113275], [8.228564, 6.298846, 16.340495], [8.264698, 9.421438, 17.277204], [6.633544, 7.354907, 18.342843], [4.964651, 5.233877, 19.390489], [8.253558, 8.338828, 1.054], [6.622404, 6.272296, 2.11964], [6.658538, 9.394889, 3.056348], [8.023625, 7.298431, 4.283569], [6.037177, 5.782313, 13.975636], [9.054864, 8.911836, 12.748415], [7.438398, 6.808448, 11.811707], [7.459844, 9.967897, 10.746067], [5.790951, 7.846867, 9.698422], [7.427258, 5.725838, 8.650776], [7.448704, 8.885286, 7.585136], [5.832238, 6.781899, 6.648428], [8.849925, 9.911421, 5.421208], [8.516077, 3.169323, 15.113275], [9.881164, 1.072866, 16.340495], [9.917298, 4.195458, 17.277204], [8.286144, 2.128927, 18.342843], [6.617251, 0.007897, 19.390489], [9.906158, 3.112848, 1.054], [8.275004, 1.046316, 2.11964], [8.311138, 4.168909, 3.056348], [9.676225, 2.072451, 4.283569], [7.689777, 0.556333, 13.975636], [0.791864, 3.685856, 12.748415], [9.090998, 1.582468, 11.811707], [9.112444, 4.741917, 10.746067], [7.443551, 2.620887, 9.698422], [9.079858, 0.499858, 8.650776], [9.101304, 3.659306, 7.585136], [7.484838, 1.555919, 6.648428], [0.586925, 4.685441, 5.421208], [0.253077, 8.395303, 15.113275], [1.618164, 6.298846, 16.340495], [1.654298, 9.421438, 17.277204], [0.023144, 7.354907, 18.342843], [8.269851, 5.233877, 19.390489], [1.643158, 8.338828, 1.054], [9.927604, 6.272296, 2.11964], [0.048138, 9.394889, 3.056348], [1.413225, 7.298431, 4.283569], [9.342377, 5.782313, 13.975636], [2.444464, 8.911836, 12.748415], [0.827998, 6.808448, 11.811707], [0.849444, 9.967897, 10.746067], [9.096151, 7.846867, 9.698422], [0.816858, 5.725838, 8.650776], [0.838304, 8.885286, 7.585136], [9.137438, 6.781899, 6.648428], [2.239525, 9.911421, 5.421208]]}, "relaxed_by_dft_angstrom": {"symbols": ["Ta", "Ta", "Ta", "Ta", "Ta", "Ta", "Ta", "Ta", "Ta", "Ta", "Ta", "Ta", "Ta", "Ta", "Ta", "Ta", "Ta", "Ta", "Ta", "Ta", "Ta", "Ta", "Ta", "Ta", "Ta", "Ta", "Ta", "Ta", "Ta", "Ta", "Ta", "Ta", "Ta", "Ta", "Ta", "Ta", "Ta", "Ta", "Ta", "Ta", "Ta", "Ta", "Ta", "Ta", "Ta", "Ta", "Ta", "Ta", "Ta", "Ta", "Ta", "Ta", "Ta", "Ta", "Ta", "Ta", "Ta", "Ta", "Ta", "Ta", "Ta", "Ta", "Ta", "Ta", "Ta", "Ta", "Ta", "Ta", "Ta", "Ta", "Ta", "Ta", "Ta", "Ta", "Ta", "Ta", "Ta", "Ta", "Ta", "Ta", "Ta", "Ta", "Ta", "Ta", "Ta", "Ta", "Ta", "Ta", "Ta", "Ta", "Ta", "Ta", "Ta", "Ta", "Ta", "Ta", "Ta", "Ta", "Ta", "Ta", "Ta", "Ta", "Ta", "Ta", "Ta", "Ta", "Ta", "Ta"], "cell": [[9.9156, 0.0, 0.0], [0.0, 10.45196, 0.0], [0.0, 0.0, 19.384134]], "positions": [[1.894236, 3.07881, 15.076923], [3.283706, 1.064273, 16.367725], [3.313852, 4.16955, 17.258926], [1.668382, 2.124021, 18.364263], [9.922451, 0.007897, 19.390489], [3.30312, 3.117753, 1.03258], [1.65765, 1.072225, 2.137918], [1.687796, 4.177501, 3.029118], [3.077266, 2.162964, 4.31992], [1.067936, 0.46582, 14.011987], [4.110006, 3.677263, 12.721185], [2.487552, 1.55656, 11.829985], [2.494682, 4.737011, 10.724647], [0.833151, 2.620887, 9.698422], [2.47682, 0.504763, 8.672196], [2.48395, 3.685215, 7.566859], [0.861496, 1.564511, 6.675658], [3.903566, 4.775954, 5.384856], [3.546836, 8.30479, 15.076923], [4.936306, 6.290253, 16.367725], [4.966452, 9.39553, 17.258926], [3.320982, 7.350001, 18.364263], [1.659451, 5.233877, 19.390489], [4.95572, 8.343733, 1.03258], [3.31025, 6.298205, 2.137918], [3.340396, 9.403481, 3.029118], [4.729866, 7.388944, 4.31992], [2.720536, 5.6918, 14.011987], [5.762606, 8.903243, 12.721185], [4.140152, 6.78254, 11.829985], [4.147282, 9.962991, 10.724647], [2.485751, 7.846867, 9.698422], [4.12942, 5.730743, 8.672196], [4.13655, 8.911195, 7.566859], [2.514096, 6.790491, 6.675658], [5.556166, 10.001934, 5.384856], [5.199436, 3.07881, 15.076923], [6.588906, 1.064273, 16.367725], [6.619052, 4.16955, 17.258926], [4.973582, 2.124021, 18.364263], [3.312051, 0.007897, 19.390489], [6.60832, 3.117753, 1.03258], [4.96285, 1.072225, 2.137918], [4.992996, 4.177501, 3.029118], [6.382466, 2.162964, 4.31992], [4.373136, 0.46582, 14.011987], [7.415206, 3.677263, 12.721185], [5.792752, 1.55656, 11.829985], [5.799882, 4.737011, 10.724647], [4.138351, 2.620887, 9.698422], [5.78202, 0.504763, 8.672196], [5.78915, 3.685215, 7.566859], [4.166696, 1.564511, 6.675658], [7.208766, 4.775954, 5.384856], [6.852036, 8.30479, 15.076923], [8.241506, 6.290253, 16.367725], [8.271652, 9.39553, 17.258926], [6.626182, 7.350001, 18.364263], [4.964651, 5.233877, 19.390489], [8.26092, 8.343733, 1.03258], [6.61545, 6.298205, 2.137918], [6.645596, 9.403481, 3.029118], [8.035066, 7.388944, 4.31992], [6.025736, 5.6918, 14.011987], [9.067806, 8.903243, 12.721185], [7.445352, 6.78254, 11.829985], [7.452482, 9.962991, 10.724647], [5.790951, 7.846867, 9.698422], [7.43462, 5.730743, 8.672196], [7.44175, 8.911195, 7.566859], [5.819296, 6.790491, 6.675658], [8.861366, 10.001934, 5.384856], [8.504636, 3.07881, 15.076923], [9.894106, 1.064273, 16.367725], [9.924252, 4.16955, 17.258926], [8.278782, 2.124021, 18.364263], [6.617251, 0.007897, 19.390489], [9.91352, 3.117753, 1.03258], [8.26805, 1.072225, 2.137918], [8.298196, 4.177501, 3.029118], [9.687666, 2.162964, 4.31992], [7.678336, 0.46582, 14.011987], [0.804806, 3.677263, 12.721185], [9.097952, 1.55656, 11.829985], [9.105082, 4.737011, 10.724647], [7.443551, 2.620887, 9.698422], [9.08722, 0.504763, 8.672196], [9.09435, 3.685215, 7.566859], [7.471896, 1.564511, 6.675658], [0.598366, 4.775954, 5.384856], [0.241636, 8.30479, 15.076923], [1.631106, 6.290253, 16.367725], [1.661252, 9.39553, 17.258926], [0.015782, 7.350001, 18.364263], [8.269851, 5.233877, 19.390489], [1.65052, 8.343733, 1.03258], [9.92065, 6.298205, 2.137918], [0.035196, 9.403481, 3.029118], [1.424666, 7.388944, 4.31992], [9.330936, 5.6918, 14.011987], [2.457406, 8.903243, 12.721185], [0.834952, 6.78254, 11.829985], [0.842082, 9.962991, 10.724647], [9.096151, 7.846867, 9.698422], [0.82422, 5.730743, 8.672196], [0.83135, 8.911195, 7.566859], [9.124496, 6.790491, 6.675658], [2.250966, 10.001934, 5.384856]]}}, {"cell": "Σ5(310) tilt boundary with one O", "site": "interstitial, with the grains slid, 5 neighbours at 2.08–2.19 Å and the next at 3.55", "energy_from_the_grain_eV": -1.336, "k_mesh": [3, 3, 2], "energy_eV": -1074537.6353956764, "stress_GPa": [[1.7152, -0.0031, 0.0039], [-0.0031, 0.9681, -0.1007], [0.0039, -0.1007, 0.4977]], "total_site_moment_bohr_magnetons": 0.0, "start_made_by": "relaxation in the learned potential PET-OMat", "start_angstrom": {"symbols": ["Ta", "Ta", "Ta", "Ta", "Ta", "Ta", "Ta", "Ta", "Ta", "Ta", "Ta", "Ta", "Ta", "Ta", "Ta", "Ta", "Ta", "Ta", "Ta", "Ta", "Ta", "Ta", "Ta", "Ta", "Ta", "Ta", "Ta", "Ta", "Ta", "Ta", "Ta", "Ta", "Ta", "Ta", "Ta", "Ta", "Ta", "Ta", "Ta", "Ta", "Ta", "Ta", "Ta", "Ta", "Ta", "Ta", "Ta", "Ta", "Ta", "Ta", "Ta", "Ta", "Ta", "Ta", "Ta", "Ta", "Ta", "Ta", "Ta", "Ta", "Ta", "Ta", "Ta", "Ta", "Ta", "Ta", "Ta", "Ta", "Ta", "Ta", "Ta", "Ta", "Ta", "Ta", "Ta", "Ta", "Ta", "Ta", "Ta", "Ta", "Ta", "Ta", "Ta", "Ta", "Ta", "Ta", "Ta", "Ta", "Ta", "Ta", "Ta", "Ta", "Ta", "Ta", "Ta", "Ta", "Ta", "Ta", "Ta", "Ta", "Ta", "Ta", "Ta", "Ta", "Ta", "Ta", "Ta", "Ta", "O"], "cell": [[9.9156, 0.0, 0.0], [0.0, 10.45196, 0.0], [0.0, 0.0, 19.384134]], "positions": [[1.921197, 3.067006, 15.097446], [3.329723, 1.068091, 16.39888], [3.374845, 4.183056, 17.300658], [1.742652, 2.150156, 18.405982], [9.970859, 0.044847, 19.423236], [3.357937, 3.145879, 1.058246], [1.690013, 1.104484, 2.163314], [1.723045, 4.198283, 3.059855], [3.106363, 2.173603, 4.333213], [0.943964, 0.464883, 13.982622], [4.030021, 3.655439, 12.719161], [2.438601, 1.538144, 11.828732], [2.427124, 4.714905, 10.720281], [0.783251, 2.606572, 9.698897], [2.440906, 0.492127, 8.678273], [2.453389, 3.678904, 7.567662], [0.839545, 1.558156, 6.689415], [3.913344, 4.774853, 5.398811], [3.586271, 8.238472, 15.077954], [5.019528, 6.293456, 16.426439], [5.008764, 9.427509, 17.267354], [3.384955, 7.383358, 18.410667], [1.73618, 5.260808, 19.439289], [4.998163, 8.380106, 1.067144], [3.353601, 6.317931, 2.165807], [3.377879, 9.439716, 3.060993], [4.743048, 7.404554, 4.339239], [2.561551, 5.698883, 13.977071], [5.69424, 8.877367, 12.704321], [4.041549, 6.782031, 11.800178], [4.096622, 9.952627, 10.724518], [2.440664, 7.834501, 9.693416], [4.092265, 5.714365, 8.668663], [4.113973, 8.900576, 7.571511], [2.49553, 6.779436, 6.684047], [5.552191, 10.008975, 5.403539], [5.133891, 3.091799, 15.079456], [6.620788, 1.118529, 16.331802], [6.766981, 4.201225, 17.154968], [5.037339, 2.151501, 18.366177], [3.36734, 0.03968, 19.41081], [6.657956, 3.153493, 1.024007], [5.006855, 1.103141, 2.146267], [5.03628, 4.201236, 3.043703], [6.39389, 2.177175, 4.340143], [4.318735, 0.448418, 14.0062], [7.301686, 3.666838, 12.753724], [5.750054, 1.522788, 11.842162], [5.738081, 4.71421, 10.732611], [4.091237, 2.603196, 9.700994], [5.748835, 0.490631, 8.68333], [5.764313, 3.675652, 7.578374], [4.146233, 1.559468, 6.695454], [7.220026, 4.770953, 5.399586], [6.814942, 8.208722, 15.043346], [8.364607, 6.5942, 16.498135], [8.290685, 9.442577, 17.268877], [6.647671, 7.407919, 18.439912], [5.033599, 5.248534, 19.405512], [8.301763, 8.392229, 1.075717], [6.657654, 6.323323, 2.15078], [6.682168, 9.437833, 3.061757], [8.050358, 7.399984, 4.339934], [5.70134, 5.73492, 13.880832], [9.046554, 8.815298, 12.698421], [7.392914, 6.736766, 11.840513], [7.406694, 9.934281, 10.722909], [5.754697, 7.831739, 9.690752], [7.399103, 5.710056, 8.679673], [7.414989, 8.903154, 7.575528], [5.802731, 6.777188, 6.687688], [8.858572, 10.00997, 5.406357], [8.684157, 2.73208, 14.865181], [9.996588, 1.047961, 16.444101], [10.004033, 4.197035, 17.267128], [8.324561, 2.136488, 18.37481], [6.658554, 0.048552, 19.406687], [9.969838, 3.155594, 1.042811], [8.302162, 1.110821, 2.149771], [8.328956, 4.200588, 3.036594], [9.679435, 2.191387, 4.345923], [7.676724, 0.249764, 14.007341], [0.75096, 3.651527, 12.737541], [9.031387, 1.540268, 11.857206], [9.034882, 4.710746, 10.747613], [7.399608, 2.598591, 9.712523], [9.054653, 0.491525, 8.684933], [9.066778, 3.673721, 7.576168], [7.449503, 1.557182, 6.696294], [0.581194, 4.791509, 5.395887], [0.283192, 8.268766, 15.068335], [1.729794, 6.324847, 16.457449], [1.728225, 9.398991, 17.291699], [0.09751, 7.409309, 18.449818], [8.336216, 5.265372, 19.411844], [1.699496, 8.381959, 1.078381], [9.960118, 6.321563, 2.167804], [0.063843, 9.439702, 3.061475], [1.435067, 7.41184, 4.340541], [9.169445, 5.618231, 14.000286], [2.409073, 8.905305, 12.743568], [0.777313, 6.762259, 11.821987], [0.801247, 9.950907, 10.729234], [9.055152, 7.824175, 9.699877], [0.78588, 5.711039, 8.677132], [0.8077, 8.903369, 7.573914], [9.104185, 6.784913, 6.694926], [2.256543, 10.006232, 5.409082], [8.469313, 4.642183, 15.840862]]}, "relaxed_by_dft_angstrom": {"symbols": ["Ta", "Ta", "Ta", "Ta", "Ta", "Ta", "Ta", "Ta", "Ta", "Ta", "Ta", "Ta", "Ta", "Ta", "Ta", "Ta", "Ta", "Ta", "Ta", "Ta", "Ta", "Ta", "Ta", "Ta", "Ta", "Ta", "Ta", "Ta", "Ta", "Ta", "Ta", "Ta", "Ta", "Ta", "Ta", "Ta", "Ta", "Ta", "Ta", "Ta", "Ta", "Ta", "Ta", "Ta", "Ta", "Ta", "Ta", "Ta", "Ta", "Ta", "Ta", "Ta", "Ta", "Ta", "Ta", "Ta", "Ta", "Ta", "Ta", "Ta", "Ta", "Ta", "Ta", "Ta", "Ta", "Ta", "Ta", "Ta", "Ta", "Ta", "Ta", "Ta", "Ta", "Ta", "Ta", "Ta", "Ta", "Ta", "Ta", "Ta", "Ta", "Ta", "Ta", "Ta", "Ta", "Ta", "Ta", "Ta", "Ta", "Ta", "Ta", "Ta", "Ta", "Ta", "Ta", "Ta", "Ta", "Ta", "Ta", "Ta", "Ta", "Ta", "Ta", "Ta", "Ta", "Ta", "Ta", "Ta", "O"], "cell": [[9.9156, 0.0, 0.0], [0.0, 10.45196, 0.0], [0.0, 0.0, 19.384134]], "positions": [[2.081545, 2.967628, 15.036458], [3.722017, 1.117677, 16.475497], [3.721332, 4.179283, 17.2637], [2.077355, 2.191766, 18.41114], [10.335831, 0.054387, 19.404951], [3.721255, 3.168411, 1.10657], [2.067871, 1.082603, 2.155874], [2.065004, 4.23046, 3.138238], [3.716659, 2.140727, 4.197474], [0.456755, 0.458244, 13.885547], [3.723447, 3.610893, 12.797806], [2.070522, 1.533454, 11.81356], [2.076047, 4.677757, 10.765172], [0.419779, 2.570636, 9.688252], [2.069406, 0.419758, 8.693915], [2.072266, 3.660749, 7.509434], [0.41813, 1.504383, 6.787254], [3.721372, 4.936542, 5.351], [3.722039, 8.188895, 15.046972], [5.349879, 6.340415, 16.485976], [5.366572, 9.430023, 17.23096], [3.72093, 7.425972, 18.410637], [2.073483, 5.281445, 19.417112], [5.369567, 8.401263, 1.115786], [3.720956, 6.305949, 2.159327], [3.721781, 9.45334, 3.146906], [5.372117, 7.361925, 4.204361], [2.097162, 5.727855, 13.867588], [5.364671, 8.838, 12.800079], [3.725659, 6.761133, 11.811102], [3.724757, 9.907523, 10.76463], [2.070024, 7.801445, 9.684321], [3.724704, 5.650285, 8.689725], [3.723954, 8.889253, 7.508219], [2.071327, 6.733397, 6.784061], [5.37673, 10.163032, 5.349549], [5.365439, 2.967681, 15.036734], [6.984619, 1.158921, 16.474763], [7.056829, 4.225221, 17.211804], [5.364981, 2.192066, 18.411891], [3.720769, 0.058082, 19.404167], [7.025644, 3.183077, 1.096697], [5.375016, 1.083179, 2.156952], [5.376806, 4.230682, 3.140217], [7.028896, 2.132706, 4.203495], [3.716762, 0.519182, 13.865957], [7.01788, 3.608872, 12.783185], [5.378354, 1.533582, 11.815505], [5.373683, 4.677748, 10.766022], [3.724773, 2.570757, 9.685751], [5.3795, 0.419455, 8.693591], [5.375936, 3.660228, 7.509611], [3.724515, 1.50562, 6.779556], [7.032069, 4.932314, 5.352762], [6.968859, 8.145826, 15.021208], [8.676675, 6.609687, 16.502333], [8.678683, 9.46244, 17.190146], [6.999743, 7.455783, 18.434587], [5.368317, 5.281268, 19.417155], [8.67859, 8.412228, 1.116625], [7.024019, 6.313901, 2.1589], [7.030582, 9.460886, 3.142616], [8.679002, 7.358401, 4.20626], [5.35405, 5.726657, 13.868111], [8.683572, 8.826573, 12.828207], [7.040888, 6.753597, 11.828854], [7.031398, 9.892315, 10.781732], [5.379516, 7.801425, 9.684905], [7.031328, 5.647826, 8.696805], [7.031647, 8.885217, 7.515633], [5.377943, 6.732698, 6.783768], [8.683523, 10.158904, 5.357088], [8.680101, 2.776598, 14.932382], [10.370978, 1.159685, 16.474219], [10.300954, 4.225454, 17.212019], [8.678884, 2.182679, 18.408597], [7.021945, 0.054471, 19.405339], [10.331943, 3.182732, 1.095579], [8.678631, 1.094165, 2.145832], [8.678934, 4.229776, 3.141664], [10.33237, 2.130579, 4.203231], [6.994159, 0.458408, 13.884985], [0.431631, 3.60663, 12.781531], [8.681208, 1.516185, 11.83074], [8.682356, 4.667591, 10.772811], [7.028253, 2.570556, 9.688448], [8.681464, 0.4189, 8.704341], [8.682322, 3.659244, 7.511075], [7.029992, 1.504293, 6.784813], [0.41611, 4.934847, 5.34846], [0.476191, 8.144513, 15.020825], [2.090389, 6.339694, 16.485987], [2.074827, 9.430529, 17.230099], [0.441783, 7.455824, 18.43397], [8.678675, 5.298773, 19.429181], [2.072599, 8.401069, 1.115419], [10.333394, 6.313715, 2.158902], [0.411446, 9.462391, 3.14172], [2.064342, 7.363321, 4.205718], [8.693723, 5.645148, 13.904265], [2.084595, 8.836909, 12.798003], [0.40948, 6.753912, 11.826551], [0.417081, 9.892806, 10.780762], [8.681884, 7.798104, 9.699669], [0.417393, 5.648026, 8.696734], [0.416895, 8.884839, 7.51543], [8.68251, 6.728629, 6.784882], [2.06587, 10.166197, 5.346488], [8.679582, 4.640276, 15.846555]]}}, {"cell": "Σ5(310) tilt boundary with one O", "site": "interstitial, with like sites only 3.10 Å apart, 5 neighbours at 2.04–2.47 Å and the next at 3.27", "energy_from_the_grain_eV": -0.216, "k_mesh": [3, 3, 2], "energy_eV": -1074536.5331699394, "stress_GPa": [[3.196, -0.4091, -0.1784], [-0.4091, 1.6684, 0.0602], [-0.1784, 0.0602, -0.6035]], "total_site_moment_bohr_magnetons": 0.0, "start_made_by": "relaxation in the learned potential PET-OMat", "start_angstrom": {"symbols": ["Ta", "Ta", "Ta", "Ta", "Ta", "Ta", "Ta", "Ta", "Ta", "Ta", "Ta", "Ta", "Ta", "Ta", "Ta", "Ta", "Ta", "Ta", "Ta", "Ta", "Ta", "Ta", "Ta", "Ta", "Ta", "Ta", "Ta", "Ta", "Ta", "Ta", "Ta", "Ta", "Ta", "Ta", "Ta", "Ta", "Ta", "Ta", "Ta", "Ta", "Ta", "Ta", "Ta", "Ta", "Ta", "Ta", "Ta", "Ta", "Ta", "Ta", "Ta", "Ta", "Ta", "Ta", "Ta", "Ta", "Ta", "Ta", "Ta", "Ta", "Ta", "Ta", "Ta", "Ta", "Ta", "Ta", "Ta", "Ta", "Ta", "Ta", "Ta", "Ta", "Ta", "Ta", "Ta", "Ta", "Ta", "Ta", "Ta", "Ta", "Ta", "Ta", "Ta", "Ta", "Ta", "Ta", "Ta", "Ta", "Ta", "Ta", "Ta", "Ta", "Ta", "Ta", "Ta", "Ta", "Ta", "Ta", "Ta", "Ta", "Ta", "Ta", "Ta", "Ta", "Ta", "Ta", "Ta", "Ta", "O"], "cell": [[9.9156, 0.0, 0.0], [0.0, 10.45196, 0.0], [0.0, 0.0, 19.384134]], "positions": [[1.892689, 3.082886, 15.071005], [3.275231, 1.074904, 16.359704], [3.305301, 4.17932, 17.256032], [1.648349, 2.140129, 18.342951], [9.901926, 0.009192, 19.352265], [3.289529, 3.152418, 1.013011], [1.639104, 1.093611, 2.087532], [1.647684, 4.272323, 2.959147], [2.755392, 2.327721, 4.430021], [1.086496, 0.457733, 14.014107], [4.111585, 3.67385, 12.719249], [2.497891, 1.554136, 11.827696], [2.503119, 4.726044, 10.72262], [0.854055, 2.615149, 9.710379], [2.52575, 0.510395, 8.659537], [2.527106, 3.650064, 7.530669], [0.843366, 1.552177, 6.718229], [3.735229, 5.027201, 5.328823], [3.534081, 8.314913, 15.075045], [4.92462, 6.297015, 16.357836], [4.949579, 9.401234, 17.250449], [3.308277, 7.355696, 18.359422], [1.644192, 5.250841, 19.375299], [4.930326, 8.367405, 1.019527], [3.325006, 6.322673, 2.134034], [3.289092, 9.432695, 2.996163], [4.707789, 7.488001, 4.3175], [2.722189, 5.691737, 14.015771], [5.763896, 8.900177, 12.728152], [4.148819, 6.770812, 11.833494], [4.157479, 9.958635, 10.731769], [2.498498, 7.843326, 9.707466], [4.142219, 5.726299, 8.677987], [4.160022, 8.915808, 7.590001], [2.485906, 6.842104, 6.729714], [5.82416, 9.837516, 5.545142], [5.188713, 3.091965, 15.077026], [6.569036, 1.071992, 16.359843], [6.594053, 4.179997, 17.26555], [4.953718, 2.128178, 18.369298], [3.274547, 0.021352, 19.365064], [6.589883, 3.12419, 1.041453], [4.901631, 1.110942, 2.164494], [5.009726, 4.108089, 3.141404], [6.810372, 2.002378, 4.25363], [4.364946, 0.476079, 14.006017], [7.414838, 3.670265, 12.716848], [5.798001, 1.552488, 11.827202], [5.804306, 4.725989, 10.721483], [4.145487, 2.620919, 9.690259], [5.776554, 0.493747, 8.68525], [5.764377, 3.702406, 7.545616], [4.244861, 1.530374, 6.597118], [7.259971, 4.730402, 5.387097], [6.846799, 8.304898, 15.073996], [8.22475, 6.291372, 16.361197], [8.252286, 9.402848, 17.242471], [6.604439, 7.352941, 18.360383], [4.951445, 5.248535, 19.40091], [8.238758, 8.348817, 1.018534], [6.589257, 6.308343, 2.152876], [6.616762, 9.457172, 3.004995], [7.983844, 7.45717, 4.339076], [6.030945, 5.687137, 14.015275], [9.071317, 8.899278, 12.730669], [7.449993, 6.77457, 11.839629], [7.462307, 9.95176, 10.747783], [5.798032, 7.826679, 9.724078], [7.445774, 5.713749, 8.674983], [7.501697, 8.863904, 7.615618], [5.842975, 6.774885, 6.662282], [8.874758, 10.026589, 5.402017], [8.477818, 3.091397, 15.078008], [9.878087, 1.075561, 16.343528], [9.907734, 4.18054, 17.24172], [8.255756, 2.135643, 18.342434], [6.588931, 0.0102, 19.360678], [9.892146, 3.14295, 0.984284], [8.306929, 1.051954, 2.053466], [8.305075, 4.202982, 3.007321], [9.731666, 2.161738, 4.301005], [7.673301, 0.468626, 14.013248], [0.809924, 3.67222, 12.719864], [9.109847, 1.547351, 11.84297], [9.111636, 4.728869, 10.732252], [7.452034, 2.614595, 9.710876], [9.121903, 0.491762, 8.72098], [9.106205, 3.684041, 7.590186], [7.474106, 1.551377, 6.768513], [0.664953, 4.747804, 5.400941], [0.236644, 8.301112, 15.075444], [1.62234, 6.294327, 16.363999], [1.645198, 9.407037, 17.23964], [-0.004601, 7.359373, 18.352037], [8.241649, 5.248697, 19.389468], [1.6315, 8.358552, 1.019046], [9.879135, 6.349141, 2.128876], [0.037553, 9.401175, 3.018762], [1.485599, 7.408983, 4.309038], [9.331196, 5.688249, 14.013639], [2.460402, 8.895203, 12.717269], [0.841942, 6.773013, 11.835067], [0.855882, 9.957919, 10.734908], [9.109333, 7.82856, 9.718723], [0.823599, 5.709647, 8.683147], [0.837067, 8.9168, 7.578423], [9.145588, 6.757554, 6.662717], [2.28513, 10.055594, 5.407235], [4.781924, 2.125225, 4.02932]]}, "relaxed_by_dft_angstrom": {"symbols": ["Ta", "Ta", "Ta", "Ta", "Ta", "Ta", "Ta", "Ta", "Ta", "Ta", "Ta", "Ta", "Ta", "Ta", "Ta", "Ta", "Ta", "Ta", "Ta", "Ta", "Ta", "Ta", "Ta", "Ta", "Ta", "Ta", "Ta", "Ta", "Ta", "Ta", "Ta", "Ta", "Ta", "Ta", "Ta", "Ta", "Ta", "Ta", "Ta", "Ta", "Ta", "Ta", "Ta", "Ta", "Ta", "Ta", "Ta", "Ta", "Ta", "Ta", "Ta", "Ta", "Ta", "Ta", "Ta", "Ta", "Ta", "Ta", "Ta", "Ta", "Ta", "Ta", "Ta", "Ta", "Ta", "Ta", "Ta", "Ta", "Ta", "Ta", "Ta", "Ta", "Ta", "Ta", "Ta", "Ta", "Ta", "Ta", "Ta", "Ta", "Ta", "Ta", "Ta", "Ta", "Ta", "Ta", "Ta", "Ta", "Ta", "Ta", "Ta", "Ta", "Ta", "Ta", "Ta", "Ta", "Ta", "Ta", "Ta", "Ta", "Ta", "Ta", "Ta", "Ta", "Ta", "Ta", "Ta", "Ta", "O"], "cell": [[9.9156, 0.0, 0.0], [0.0, 10.45196, 0.0], [0.0, 0.0, 19.384134]], "positions": [[1.870922, 3.085168, 15.068359], [3.276022, 1.072692, 16.353864], [3.331481, 4.159742, 17.244016], [1.638004, 2.134855, 18.329295], [9.899057, 0.002118, 19.35566], [3.286221, 3.139563, 1.036377], [1.633723, 1.056932, 2.093733], [1.636787, 4.285069, 2.957384], [2.69293, 2.298459, 4.379708], [1.193738, 0.413466, 14.02296], [4.089673, 3.710969, 12.766385], [2.514573, 1.58435, 11.815289], [2.525392, 4.74292, 10.727678], [0.87222, 2.622066, 9.70552], [2.542472, 0.535928, 8.621618], [2.545099, 3.643161, 7.537266], [0.824812, 1.592086, 6.701626], [3.677965, 5.002617, 5.342894], [3.43175, 8.385987, 15.119126], [4.894546, 6.305666, 16.304568], [4.93408, 9.406437, 17.270647], [3.325777, 7.353363, 18.357348], [1.645697, 5.237735, 19.369838], [4.926211, 8.357976, 1.02885], [3.341004, 6.301618, 2.104062], [3.310888, 9.391055, 3.027044], [4.783833, 7.358094, 4.256264], [2.594446, 5.765904, 13.984683], [5.766249, 8.916678, 12.716751], [4.172142, 6.769159, 11.84853], [4.169962, 9.980309, 10.703977], [2.509337, 7.863172, 9.696849], [4.145341, 5.73944, 8.676877], [4.155836, 8.936888, 7.573182], [2.473531, 6.855694, 6.730335], [5.905842, 9.722319, 5.582447], [5.278305, 3.054326, 15.075626], [6.576473, 1.052244, 16.406626], [6.569047, 4.206904, 17.287595], [4.945006, 2.124489, 18.391152], [3.274545, 0.018841, 19.382332], [6.576318, 3.113636, 1.068197], [4.877813, 1.105752, 2.229632], [5.031498, 4.108897, 3.183506], [6.777546, 1.946816, 4.27461], [4.363423, 0.495973, 13.985688], [7.449847, 3.65204, 12.692631], [5.761917, 1.594976, 11.797336], [5.798526, 4.74165, 10.729419], [4.159821, 2.636479, 9.666421], [5.777826, 0.505092, 8.661748], [5.770733, 3.714391, 7.538253], [4.292511, 1.561417, 6.480107], [7.268778, 4.729993, 5.396877], [6.821498, 8.311811, 15.080208], [8.228138, 6.288656, 16.353053], [8.272179, 9.389373, 17.233002], [6.59525, 7.353211, 18.3425], [4.954999, 5.231292, 19.403482], [8.241506, 8.338402, 1.024275], [6.603404, 6.278634, 2.123864], [6.601575, 9.460853, 3.009393], [7.97431, 7.419669, 4.296916], [6.139054, 5.642301, 14.021993], [9.04973, 8.936105, 12.786012], [7.457708, 6.80515, 11.8338], [7.475333, 9.980582, 10.764517], [5.804785, 7.837869, 9.720748], [7.450581, 5.727382, 8.66596], [7.526757, 8.857984, 7.661943], [5.840417, 6.802635, 6.659755], [8.882725, 9.980548, 5.435026], [8.364728, 3.159107, 15.1303], [9.842967, 1.07923, 16.295552], [9.894993, 4.175853, 17.246409], [8.268896, 2.137587, 18.33806], [6.592472, 0.008614, 19.383804], [9.892243, 3.126211, 0.996115], [8.317348, 1.030485, 2.056396], [8.303044, 4.186085, 3.013755], [9.713416, 2.10734, 4.280208], [7.5448, 0.538393, 13.985306], [0.816261, 3.69005, 12.702256], [9.13752, 1.549498, 11.865001], [9.120272, 4.74864, 10.720411], [7.456003, 2.623408, 9.706154], [9.135122, 0.510995, 8.727878], [9.105259, 3.698678, 7.598726], [7.49281, 1.56628, 6.778754], [0.661584, 4.707766, 5.413819], [0.337314, 8.263712, 15.07497], [1.636953, 6.272479, 16.404951], [1.620809, 9.437399, 17.268902], [-0.00921, 7.355077, 18.36058], [8.243959, 5.243906, 19.38796], [1.631884, 8.349083, 1.031941], [9.872181, 6.336535, 2.120154], [0.031205, 9.381008, 3.034695], [1.532895, 7.354286, 4.263946], [9.323, 5.713151, 13.987454], [2.491802, 8.880955, 12.689135], [0.813411, 6.814744, 11.815701], [0.860209, 9.984397, 10.741186], [9.116862, 7.84796, 9.727288], [0.826447, 5.725048, 8.669484], [0.840612, 8.932107, 7.593084], [9.170273, 6.77212, 6.633896], [2.159602, 10.039118, 5.373903], [4.754852, 2.16098, 4.124854]]}}, {"cell": "Σ5(310) tilt boundary with one O", "site": "interstitial, 5 neighbours at 2.09–2.22 Å and the next at 3.25", "energy_from_the_grain_eV": -0.13, "k_mesh": [3, 3, 2], "energy_eV": -1074536.4367245696, "stress_GPa": [[3.3923, -0.3054, -0.3464], [-0.3054, 1.6223, -0.0868], [-0.3464, -0.0868, -1.0171]], "total_site_moment_bohr_magnetons": 0.0, "start_made_by": "relaxation in the learned potential PET-OMat", "start_angstrom": {"symbols": ["Ta", "Ta", "Ta", "Ta", "Ta", "Ta", "Ta", "Ta", "Ta", "Ta", "Ta", "Ta", "Ta", "Ta", "Ta", "Ta", "Ta", "Ta", "Ta", "Ta", "Ta", "Ta", "Ta", "Ta", "Ta", "Ta", "Ta", "Ta", "Ta", "Ta", "Ta", "Ta", "Ta", "Ta", "Ta", "Ta", "Ta", "Ta", "Ta", "Ta", "Ta", "Ta", "Ta", "Ta", "Ta", "Ta", "Ta", "Ta", "Ta", "Ta", "Ta", "Ta", "Ta", "Ta", "Ta", "Ta", "Ta", "Ta", "Ta", "Ta", "Ta", "Ta", "Ta", "Ta", "Ta", "Ta", "Ta", "Ta", "Ta", "Ta", "Ta", "Ta", "Ta", "Ta", "Ta", "Ta", "Ta", "Ta", "Ta", "Ta", "Ta", "Ta", "Ta", "Ta", "Ta", "Ta", "Ta", "Ta", "Ta", "Ta", "Ta", "Ta", "Ta", "Ta", "Ta", "Ta", "Ta", "Ta", "Ta", "Ta", "Ta", "Ta", "Ta", "Ta", "Ta", "Ta", "Ta", "Ta", "O"], "cell": [[9.9156, 0.0, 0.0], [0.0, 10.45196, 0.0], [0.0, 0.0, 19.384134]], "positions": [[1.69348, 3.255513, 15.275461], [3.33305, 1.121869, 16.357145], [3.366467, 4.199457, 17.319883], [1.704798, 2.164054, 18.366516], [9.952931, 0.034582, 19.393036], [3.317639, 3.142334, 1.049481], [1.675048, 1.095481, 2.135495], [1.701894, 4.203609, 3.043044], [3.08466, 2.173406, 4.312875], [0.930553, 0.576417, 13.917851], [3.995899, 3.582994, 12.816429], [2.504291, 1.443616, 11.628209], [2.48484, 4.708624, 10.708611], [0.796587, 2.622922, 9.653133], [2.465637, 0.484484, 8.659279], [2.469011, 3.676789, 7.546459], [0.853075, 1.55433, 6.663237], [3.934196, 4.759717, 5.396412], [3.661522, 8.22383, 15.053815], [4.987484, 6.30384, 16.419534], [4.979158, 9.446009, 17.257216], [3.343447, 7.388792, 18.38983], [1.685294, 5.276887, 19.431036], [4.973504, 8.375214, 1.04016], [3.317247, 6.332812, 2.155303], [3.357412, 9.426687, 3.036116], [4.74118, 7.399701, 4.330286], [2.715795, 5.731287, 14.023975], [5.781553, 8.853315, 12.689968], [4.09363, 6.768214, 11.834916], [4.149115, 9.902784, 10.691839], [2.468575, 7.818785, 9.687744], [4.110222, 5.710432, 8.677918], [4.129643, 8.891237, 7.552707], [2.511474, 6.770563, 6.661132], [5.568317, 9.996683, 5.384781], [5.2651, 3.080884, 15.114778], [6.651178, 1.085564, 16.404016], [6.657915, 4.194345, 17.284154], [4.99059, 2.143733, 18.374253], [3.335185, 0.033659, 19.389463], [6.626493, 3.141581, 1.046527], [4.976336, 1.093195, 2.141765], [5.003447, 4.204707, 3.029331], [6.365001, 2.191447, 4.327131], [4.604465, 0.307669, 14.118278], [7.376518, 3.684876, 12.738481], [5.744556, 1.552246, 11.814487], [5.761181, 4.708939, 10.756027], [4.137762, 2.604672, 9.655465], [5.774739, 0.484621, 8.650978], [5.781145, 3.669318, 7.562311], [4.163223, 1.552281, 6.659085], [7.197932, 4.786987, 5.386196], [6.805663, 8.371453, 15.104394], [8.250474, 6.348081, 16.354801], [8.315023, 9.420193, 17.26882], [6.661642, 7.390103, 18.376245], [4.985279, 5.26302, 19.412019], [8.280826, 8.372523, 1.036743], [6.630118, 6.32415, 2.147733], [6.660948, 9.428364, 3.029573], [8.035185, 7.409002, 4.327776], [5.942405, 5.710407, 14.014977], [9.06084, 8.90099, 12.734069], [7.448883, 6.751404, 11.847652], [7.44399, 9.950462, 10.70732], [5.777611, 7.817594, 9.70116], [7.414711, 5.715485, 8.67929], [7.435646, 8.899867, 7.559871], [5.811394, 6.782389, 6.68579], [8.89138, 9.989125, 5.3931], [8.555206, 3.084143, 15.075331], [9.938762, 1.097696, 16.392231], [9.896082, 4.237087, 17.323245], [8.303246, 2.146818, 18.400615], [6.641987, 0.035581, 19.407396], [9.933595, 3.145583, 1.053782], [8.278763, 1.100555, 2.146756], [8.309663, 4.199946, 3.042117], [9.69286, 2.17943, 4.321231], [7.66476, 0.492844, 14.004997], [0.769526, 3.661921, 12.644753], [9.053473, 1.560642, 11.774523], [9.047662, 4.734857, 10.684848], [7.407915, 2.609009, 9.683962], [9.070269, 0.487039, 8.6499], [9.07621, 3.677197, 7.546429], [7.464183, 1.546801, 6.658573], [0.588937, 4.790656, 5.382005], [0.276738, 8.309236, 15.068508], [1.658563, 6.307819, 16.396335], [1.713642, 9.427174, 17.236009], [0.037182, 7.394179, 18.372276], [8.287126, 5.270456, 19.414913], [1.671986, 8.377857, 1.03764], [9.934687, 6.325303, 2.151386], [0.049439, 9.437338, 3.023259], [1.394975, 7.431563, 4.337946], [9.42766, 5.645978, 14.058206], [2.429998, 8.950796, 12.76976], [0.817701, 6.772179, 11.829601], [0.808254, 9.912705, 10.701667], [9.082246, 7.831372, 9.700334], [0.811527, 5.722283, 8.658874], [0.830711, 8.888019, 7.553041], [9.113295, 6.78425, 6.675936], [2.258484, 10.005444, 5.388206], [2.247587, 2.360365, 13.5013]]}, "relaxed_by_dft_angstrom": {"symbols": ["Ta", "Ta", "Ta", "Ta", "Ta", "Ta", "Ta", "Ta", "Ta", "Ta", "Ta", "Ta", "Ta", "Ta", "Ta", "Ta", "Ta", "Ta", "Ta", "Ta", "Ta", "Ta", "Ta", "Ta", "Ta", "Ta", "Ta", "Ta", "Ta", "Ta", "Ta", "Ta", "Ta", "Ta", "Ta", "Ta", "Ta", "Ta", "Ta", "Ta", "Ta", "Ta", "Ta", "Ta", "Ta", "Ta", "Ta", "Ta", "Ta", "Ta", "Ta", "Ta", "Ta", "Ta", "Ta", "Ta", "Ta", "Ta", "Ta", "Ta", "Ta", "Ta", "Ta", "Ta", "Ta", "Ta", "Ta", "Ta", "Ta", "Ta", "Ta", "Ta", "Ta", "Ta", "Ta", "Ta", "Ta", "Ta", "Ta", "Ta", "Ta", "Ta", "Ta", "Ta", "Ta", "Ta", "Ta", "Ta", "Ta", "Ta", "Ta", "Ta", "Ta", "Ta", "Ta", "Ta", "Ta", "Ta", "Ta", "Ta", "Ta", "Ta", "Ta", "Ta", "Ta", "Ta", "Ta", "Ta", "O"], "cell": [[9.9156, 0.0, 0.0], [0.0, 10.45196, 0.0], [0.0, 0.0, 19.384134]], "positions": [[1.69503, 3.290354, 15.280024], [3.370147, 1.113167, 16.359451], [3.412915, 4.204322, 17.286453], [1.758308, 2.183369, 18.350986], [10.000525, 0.042323, 19.387663], [3.367877, 3.153377, 1.03058], [1.756407, 1.071525, 2.105856], [1.740579, 4.224793, 3.020826], [3.065107, 2.182172, 4.299495], [0.821822, 0.663558, 13.869801], [3.926854, 3.568515, 12.860559], [2.459333, 1.455793, 11.601775], [2.44885, 4.705321, 10.71261], [0.74429, 2.618045, 9.642345], [2.427847, 0.471375, 8.664666], [2.455518, 3.658918, 7.555752], [0.780448, 1.57679, 6.710868], [3.948475, 4.741395, 5.412207], [3.711611, 8.233818, 15.070814], [5.049696, 6.320906, 16.456016], [5.01077, 9.452821, 17.289557], [3.383104, 7.396061, 18.399359], [1.724601, 5.287234, 19.421476], [5.001744, 8.380269, 1.060998], [3.357919, 6.345554, 2.159059], [3.415218, 9.417891, 3.107435], [4.909688, 7.327975, 4.276608], [2.573444, 5.832304, 13.944889], [5.761331, 8.823017, 12.692824], [4.042249, 6.775428, 11.816612], [4.099537, 9.893643, 10.70689], [2.426625, 7.816983, 9.683416], [4.064185, 5.69769, 8.684349], [4.062613, 8.90761, 7.532998], [2.48718, 6.756928, 6.659554], [5.611427, 9.980353, 5.376858], [5.360203, 3.014651, 15.08918], [6.706741, 1.050538, 16.426472], [6.713683, 4.189234, 17.269551], [5.035931, 2.156306, 18.368174], [3.381219, 0.042773, 19.392936], [6.678681, 3.14868, 1.061383], [5.001358, 1.09812, 2.154296], [5.028005, 4.229638, 3.031963], [6.362522, 2.214343, 4.326566], [4.663725, 0.309163, 14.11154], [7.332376, 3.694113, 12.774426], [5.69721, 1.55784, 11.820465], [5.713435, 4.699503, 10.786589], [4.100116, 2.596878, 9.656632], [5.724188, 0.468495, 8.64754], [5.745253, 3.646855, 7.575015], [4.143182, 1.52807, 6.645822], [7.085238, 4.84586, 5.385959], [6.799328, 8.384916, 15.114187], [8.268609, 6.356886, 16.340539], [8.361355, 9.413896, 17.263754], [6.714704, 7.394441, 18.372794], [5.033884, 5.263577, 19.400136], [8.329943, 8.381189, 1.03165], [6.704778, 6.299012, 2.123432], [6.702343, 9.441536, 3.013341], [8.027065, 7.404464, 4.313309], [5.816028, 5.730864, 13.985226], [9.008184, 8.890206, 12.75416], [7.411942, 6.734028, 11.862213], [7.395738, 9.934183, 10.714326], [5.732686, 7.815838, 9.701404], [7.37704, 5.702336, 8.683731], [7.410636, 8.883792, 7.567], [5.74629, 6.79776, 6.728261], [8.904909, 9.967827, 5.407547], [8.618667, 3.071222, 15.074278], [9.992814, 1.074892, 16.417027], [9.921606, 4.259948, 17.337973], [8.350407, 2.160822, 18.403569], [6.684377, 0.049411, 19.417054], [9.96256, 3.150441, 1.067091], [8.317439, 1.113023, 2.15177], [8.37408, 4.194155, 3.111958], [9.879923, 2.098166, 4.255142], [7.627358, 0.527906, 13.977576], [0.728956, 3.629217, 12.657451], [8.974526, 1.5813, 11.754557], [9.003826, 4.728879, 10.701839], [7.350547, 2.61252, 9.681441], [9.015445, 0.467437, 8.654562], [9.006155, 3.688673, 7.532453], [7.436304, 1.530298, 6.660557], [0.637634, 4.759127, 5.384073], [0.334623, 8.329307, 15.062684], [1.68779, 6.293841, 16.406037], [1.76804, 9.426536, 17.243003], [0.076094, 7.399989, 18.363093], [8.32946, 5.271947, 19.414161], [1.723773, 8.383225, 1.058431], [9.959789, 6.326892, 2.153677], [0.075191, 9.460284, 3.026015], [1.378327, 7.440542, 4.336332], [9.421373, 5.673995, 14.013168], [2.382008, 8.910505, 12.807753], [0.75824, 6.791861, 11.797078], [0.772678, 9.908878, 10.714391], [9.037239, 7.818833, 9.699611], [0.766315, 5.704714, 8.647256], [0.794875, 8.862627, 7.565319], [9.090869, 6.759415, 6.663512], [2.120747, 10.073335, 5.376766], [2.196457, 2.331159, 13.480973]]}}, {"cell": "clean Σ5(210) tilt boundary", "k_mesh": [3, 5, 2], "energy_eV": -835308.8032134116, "stress_GPa": [[0.7953, 0.0157, -0.1755], [0.0157, 1.0416, 0.3076], [-0.1755, 0.3076, 0.9779]], "total_site_moment_bohr_magnetons": 0.0, "start_made_by": "relaxation in the learned potential PET-OMat", "start_angstrom": {"symbols": ["Ta", "Ta", "Ta", "Ta", "Ta", "Ta", "Ta", "Ta", "Ta", "Ta", "Ta", "Ta", "Ta", "Ta", "Ta", "Ta", "Ta", "Ta", "Ta", "Ta", "Ta", "Ta", "Ta", "Ta", "Ta", "Ta", "Ta", "Ta", "Ta", "Ta", "Ta", "Ta", "Ta", "Ta", "Ta", "Ta", "Ta", "Ta", "Ta", "Ta", "Ta", "Ta", "Ta", "Ta", "Ta", "Ta", "Ta", "Ta", "Ta", "Ta", "Ta", "Ta", "Ta", "Ta", "Ta", "Ta", "Ta", "Ta", "Ta", "Ta", "Ta", "Ta", "Ta", "Ta", "Ta", "Ta", "Ta", "Ta", "Ta", "Ta", "Ta", "Ta", "Ta", "Ta", "Ta", "Ta", "Ta", "Ta", "Ta", "Ta", "Ta", "Ta", "Ta", "Ta"], "cell": [[9.9156, 0.0, 0.0], [0.0, 7.390652, -0.0], [-0.110173, -1.354953, 21.16825]], "positions": [[2.331821, 5.720113, 16.46456], [0.707757, 3.437848, 17.27122], [2.367544, 1.198331, 17.72173], [0.707716, -0.966713, 18.577754], [2.358245, 4.180233, 19.387665], [0.709623, 1.94522, 20.054784], [2.362654, -0.242961, 20.779695], [0.817582, 6.259807, 0.418793], [2.470614, 4.071626, 1.143704], [0.821991, 1.836613, 1.810823], [2.47252, 6.983559, 2.620734], [0.812692, 4.818515, 3.476759], [2.47248, 2.578999, 3.927269], [0.848415, 0.296733, 4.733928], [2.388651, 2.924441, 15.149951], [0.732901, 0.554519, 15.19056], [2.448808, 5.698879, 13.828199], [0.764346, 3.420771, 13.027837], [2.407358, 1.151519, 12.613244], [0.765947, 6.351472, 11.695096], [2.420421, 4.150055, 10.894097], [0.759815, 1.866792, 10.304392], [2.41429, -0.334626, 9.503392], [0.772878, 4.865328, 8.585244], [2.41589, 2.596075, 8.170651], [0.731429, 0.317967, 7.370289], [2.447335, 5.462327, 6.007928], [0.791585, 3.092405, 6.048538], [5.637021, 5.720113, 16.46456], [4.012957, 3.437848, 17.27122], [5.672744, 1.198331, 17.72173], [4.012916, -0.966713, 18.577754], [5.663445, 4.180233, 19.387665], [4.014823, 1.94522, 20.054784], [5.667854, -0.242961, 20.779695], [4.122782, 6.259807, 0.418793], [5.775814, 4.071626, 1.143704], [4.127191, 1.836613, 1.810823], [5.77772, 6.983559, 2.620734], [4.117892, 4.818515, 3.476759], [5.77768, 2.578999, 3.927269], [4.153615, 0.296733, 4.733928], [5.693851, 2.924441, 15.149951], [4.038101, 0.554519, 15.19056], [5.754008, 5.698879, 13.828199], [4.069546, 3.420771, 13.027837], [5.712558, 1.151519, 12.613244], [4.071147, 6.351472, 11.695096], [5.725621, 4.150055, 10.894097], [4.065015, 1.866792, 10.304392], [5.71949, -0.334626, 9.503392], [4.078078, 4.865328, 8.585244], [5.72109, 2.596075, 8.170651], [4.036629, 0.317967, 7.370289], [5.752535, 5.462327, 6.007928], [4.096785, 3.092405, 6.048538], [8.942221, 5.720113, 16.46456], [7.318157, 3.437848, 17.27122], [8.977944, 1.198331, 17.72173], [7.318116, -0.966713, 18.577754], [8.968645, 4.180233, 19.387665], [7.320023, 1.94522, 20.054784], [8.973054, -0.242961, 20.779695], [7.427982, 6.259807, 0.418793], [9.081014, 4.071626, 1.143704], [7.432391, 1.836613, 1.810823], [9.08292, 6.983559, 2.620734], [7.423092, 4.818515, 3.476759], [9.08288, 2.578999, 3.927269], [7.458815, 0.296733, 4.733928], [8.999051, 2.924441, 15.149951], [7.343301, 0.554519, 15.19056], [9.059208, 5.698879, 13.828199], [7.374746, 3.420771, 13.027837], [9.017758, 1.151519, 12.613244], [7.376347, 6.351472, 11.695096], [9.030821, 4.150055, 10.894097], [7.370215, 1.866792, 10.304392], [9.02469, -0.334626, 9.503392], [7.383278, 4.865328, 8.585244], [9.02629, 2.596075, 8.170651], [7.341829, 0.317967, 7.370289], [9.057735, 5.462327, 6.007928], [7.401985, 3.092405, 6.048538]]}, "relaxed_by_dft_angstrom": {"symbols": ["Ta", "Ta", "Ta", "Ta", "Ta", "Ta", "Ta", "Ta", "Ta", "Ta", "Ta", "Ta", "Ta", "Ta", "Ta", "Ta", "Ta", "Ta", "Ta", "Ta", "Ta", "Ta", "Ta", "Ta", "Ta", "Ta", "Ta", "Ta", "Ta", "Ta", "Ta", "Ta", "Ta", "Ta", "Ta", "Ta", "Ta", "Ta", "Ta", "Ta", "Ta", "Ta", "Ta", "Ta", "Ta", "Ta", "Ta", "Ta", "Ta", "Ta", "Ta", "Ta", "Ta", "Ta", "Ta", "Ta", "Ta", "Ta", "Ta", "Ta", "Ta", "Ta", "Ta", "Ta", "Ta", "Ta", "Ta", "Ta", "Ta", "Ta", "Ta", "Ta", "Ta", "Ta", "Ta", "Ta", "Ta", "Ta", "Ta", "Ta", "Ta", "Ta", "Ta", "Ta"], "cell": [[9.9156, 0.0, 0.0], [0.0, 7.390652, 0.0], [-0.110173, -1.354953, 21.16825]], "positions": [[2.364726, 5.75536, 16.463257], [0.719216, 3.47511, 17.212908], [2.372584, 1.212873, 17.732911], [0.716067, -0.950375, 18.573926], [2.365039, 4.183487, 19.363281], [0.711628, 1.952813, 20.061091], [2.363083, -0.239271, 20.784407], [0.817154, 6.256117, 0.414081], [2.468608, 4.064034, 1.137398], [0.815198, 1.833359, 1.835207], [2.464169, 6.967221, 2.624562], [0.807653, 4.803973, 3.465577], [2.461021, 2.541736, 3.985581], [0.815511, 0.261486, 4.735232], [2.391079, 2.833322, 15.153283], [0.73687, 0.506057, 15.173899], [2.424393, 5.732761, 13.83112], [0.758031, 3.450797, 13.090516], [2.407962, 1.176406, 12.5863], [0.762352, 6.370511, 11.702015], [2.417459, 4.134384, 10.928939], [0.762777, 1.882463, 10.269549], [2.417885, -0.353665, 9.496474], [0.772275, 4.84044, 8.612188], [2.422205, 2.56605, 8.107973], [0.755844, 0.284086, 7.367368], [2.443366, 5.51079, 6.024589], [0.789157, 3.183525, 6.045205], [5.669926, 5.75536, 16.463257], [4.024416, 3.47511, 17.212908], [5.677784, 1.212873, 17.732911], [4.021267, -0.950375, 18.573926], [5.670239, 4.183487, 19.363281], [4.016828, 1.952813, 20.061091], [5.668283, -0.239271, 20.784407], [4.122354, 6.256117, 0.414081], [5.773808, 4.064034, 1.137398], [4.120398, 1.833359, 1.835207], [5.769369, 6.967221, 2.624562], [4.112853, 4.803973, 3.465577], [5.766221, 2.541736, 3.985581], [4.120711, 0.261486, 4.735232], [5.696279, 2.833322, 15.153283], [4.04207, 0.506057, 15.173899], [5.729593, 5.732761, 13.83112], [4.063231, 3.450797, 13.090516], [5.713162, 1.176406, 12.5863], [4.067552, 6.370511, 11.702015], [5.722659, 4.134384, 10.928939], [4.067977, 1.882463, 10.269549], [5.723085, -0.353665, 9.496474], [4.077475, 4.84044, 8.612188], [5.727405, 2.56605, 8.107973], [4.061044, 0.284086, 7.367368], [5.748566, 5.51079, 6.024589], [4.094357, 3.183525, 6.045205], [8.975126, 5.75536, 16.463257], [7.329616, 3.47511, 17.212908], [8.982984, 1.212873, 17.732911], [7.326467, -0.950375, 18.573926], [8.975439, 4.183487, 19.363281], [7.322028, 1.952813, 20.061091], [8.973483, -0.239271, 20.784407], [7.427554, 6.256117, 0.414081], [9.079008, 4.064034, 1.137398], [7.425598, 1.833359, 1.835207], [9.074569, 6.967221, 2.624562], [7.418053, 4.803973, 3.465577], [9.071421, 2.541736, 3.985581], [7.425911, 0.261486, 4.735232], [9.001479, 2.833322, 15.153283], [7.34727, 0.506057, 15.173899], [9.034793, 5.732761, 13.83112], [7.368431, 3.450797, 13.090516], [9.018362, 1.176406, 12.5863], [7.372752, 6.370511, 11.702015], [9.027859, 4.134384, 10.928939], [7.373177, 1.882463, 10.269549], [9.028285, -0.353665, 9.496474], [7.382675, 4.84044, 8.612188], [9.032605, 2.56605, 8.107973], [7.366244, 0.284086, 7.367368], [9.053766, 5.51079, 6.024589], [7.399557, 3.183525, 6.045205]]}}, {"cell": "Σ5(210) tilt boundary with one O", "site": "interstitial, 6 neighbours at 2.11–2.28 Å and the next at 3.69", "energy_from_the_grain_eV": -0.541, "k_mesh": [3, 5, 2], "energy_eV": -835879.4937048487, "stress_GPa": [[0.495, -0.0084, -0.2239], [-0.0084, 0.5631, 0.2335], [-0.2239, 0.2335, 0.2886]], "total_site_moment_bohr_magnetons": 0.0, "start_made_by": "relaxation in the learned potential PET-OMat", "start_angstrom": {"symbols": ["Ta", "Ta", "Ta", "Ta", "Ta", "Ta", "Ta", "Ta", "Ta", "Ta", "Ta", "Ta", "Ta", "Ta", "Ta", "Ta", "Ta", "Ta", "Ta", "Ta", "Ta", "Ta", "Ta", "Ta", "Ta", "Ta", "Ta", "Ta", "Ta", "Ta", "Ta", "Ta", "Ta", "Ta", "Ta", "Ta", "Ta", "Ta", "Ta", "Ta", "Ta", "Ta", "Ta", "Ta", "Ta", "Ta", "Ta", "Ta", "Ta", "Ta", "Ta", "Ta", "Ta", "Ta", "Ta", "Ta", "Ta", "Ta", "Ta", "Ta", "Ta", "Ta", "Ta", "Ta", "Ta", "Ta", "Ta", "Ta", "Ta", "Ta", "Ta", "Ta", "Ta", "Ta", "Ta", "Ta", "Ta", "Ta", "Ta", "Ta", "Ta", "Ta", "Ta", "Ta", "O"], "cell": [[9.9156, 0.0, 0.0], [0.0, 7.390652, 0.0], [-0.110173, -1.354953, 21.16825]], "positions": [[2.42065, 5.766401, 16.482536], [0.732017, 3.491704, 17.222186], [2.396533, 1.237164, 17.790525], [0.725111, -0.916966, 18.578624], [2.373654, 4.201538, 19.374526], [0.718542, 1.974618, 20.086174], [2.36515, -0.225469, 20.798675], [0.82158, 6.269955, 0.421282], [2.47278, 4.079718, 1.149592], [0.816274, 1.847095, 1.845181], [2.466482, 6.978859, 2.623804], [0.80857, 4.814805, 3.470607], [2.461226, 2.552235, 3.990666], [0.806541, 0.26958, 4.712637], [2.382795, 2.851604, 15.158014], [0.738934, 0.512238, 15.396858], [2.376039, 5.756654, 13.831163], [0.747668, 3.487751, 13.083152], [2.364089, 1.185895, 12.574904], [0.754205, 6.268228, 11.472013], [2.429574, 4.082317, 10.913851], [0.760425, 1.845592, 10.242247], [2.430975, -0.370242, 9.434243], [0.767792, 4.834541, 8.605324], [2.423697, 2.568201, 8.089461], [0.768416, 0.301641, 7.323688], [2.446483, 5.522707, 6.03987], [0.786776, 3.208437, 6.037337], [5.696403, 5.77768, 16.483259], [4.037542, 3.488712, 17.22], [5.686338, 1.22739, 17.742616], [4.036199, -0.937825, 18.60161], [5.680336, 4.196694, 19.373891], [4.027265, 1.971243, 20.081708], [5.673453, -0.225907, 20.800004], [4.128357, 6.26896, 0.423154], [5.778053, 4.077675, 1.149426], [4.120416, 1.844758, 1.844615], [5.7692, 6.976792, 2.630804], [4.113204, 4.814856, 3.470388], [5.764895, 2.549938, 3.985926], [4.111148, 0.272446, 4.7333], [5.697418, 2.840745, 15.170075], [4.043101, 0.520077, 15.172906], [5.706308, 5.749139, 13.842495], [4.054309, 3.459035, 13.111805], [5.707569, 1.184415, 12.589032], [4.039402, 6.373815, 11.708957], [5.713663, 4.1314, 10.948028], [4.066846, 1.872837, 10.271641], [5.721128, -0.36266, 9.507203], [4.085583, 4.829858, 8.613143], [5.727956, 2.563567, 8.111147], [4.082614, 0.290726, 7.362527], [5.747336, 5.519294, 6.021595], [4.103476, 3.194599, 6.044644], [8.977847, 5.773004, 16.475842], [7.343229, 3.491644, 17.217075], [8.974216, 1.238081, 17.786856], [7.33253, -0.937546, 18.599752], [8.985506, 4.201222, 19.373818], [7.325259, 1.971293, 20.08039], [8.981394, -0.225213, 20.797468], [7.430917, 6.269206, 0.422638], [9.082651, 4.079737, 1.148884], [7.427333, 1.844735, 1.84392], [9.072207, 6.978993, 2.623724], [7.419471, 4.815311, 3.469885], [9.067842, 2.551418, 3.988618], [7.416915, 0.272888, 4.733105], [9.016001, 2.84797, 15.155861], [7.354092, 0.518025, 15.170771], [9.021788, 5.749175, 13.825181], [7.357617, 3.453904, 13.10862], [9.056171, 1.18504, 12.571362], [7.384274, 6.373713, 11.707428], [8.998778, 4.081856, 10.91118], [7.367847, 1.872553, 10.271961], [9.010466, -0.370775, 9.432395], [7.364793, 4.829754, 8.611229], [9.032211, 2.56704, 8.08987], [7.362909, 0.290847, 7.361693], [9.047164, 5.525396, 6.040552], [7.391492, 3.195747, 6.043122], [0.757021, -0.231841, 13.432573]]}, "relaxed_by_dft_angstrom": {"symbols": ["Ta", "Ta", "Ta", "Ta", "Ta", "Ta", "Ta", "Ta", "Ta", "Ta", "Ta", "Ta", "Ta", "Ta", "Ta", "Ta", "Ta", "Ta", "Ta", "Ta", "Ta", "Ta", "Ta", "Ta", "Ta", "Ta", "Ta", "Ta", "Ta", "Ta", "Ta", "Ta", "Ta", "Ta", "Ta", "Ta", "Ta", "Ta", "Ta", "Ta", "Ta", "Ta", "Ta", "Ta", "Ta", "Ta", "Ta", "Ta", "Ta", "Ta", "Ta", "Ta", "Ta", "Ta", "Ta", "Ta", "Ta", "Ta", "Ta", "Ta", "Ta", "Ta", "Ta", "Ta", "Ta", "Ta", "Ta", "Ta", "Ta", "Ta", "Ta", "Ta", "Ta", "Ta", "Ta", "Ta", "Ta", "Ta", "Ta", "Ta", "Ta", "Ta", "Ta", "Ta", "O"], "cell": [[9.9156, 0.0, 0.0], [0.0, 7.390652, 0.0], [-0.110173, -1.354953, 21.16825]], "positions": [[2.407989, 5.740711, 16.463842], [0.724209, 3.455723, 17.237787], [2.388124, 1.218411, 17.791651], [0.720401, -0.938615, 18.576585], [2.369648, 4.193297, 19.378021], [0.715376, 1.962687, 20.086012], [2.36572, -0.23537, 20.792775], [0.819942, 6.266948, 0.419064], [2.470756, 4.073158, 1.152091], [0.81769, 1.84548, 1.846052], [2.470174, 6.977374, 2.620219], [0.808749, 4.809929, 3.469866], [2.460182, 2.547615, 4.000291], [0.813828, 0.266257, 4.706084], [2.390682, 2.863563, 15.161], [0.73795, 0.541823, 15.387842], [2.372257, 5.783464, 13.806484], [0.754105, 3.492238, 13.090141], [2.357815, 1.198276, 12.579842], [0.760599, 6.273729, 11.444229], [2.429146, 4.095458, 10.919099], [0.762849, 1.865981, 10.231485], [2.437015, -0.350182, 9.421905], [0.770404, 4.86206, 8.630478], [2.429342, 2.59201, 8.101094], [0.763413, 0.33639, 7.313095], [2.447584, 5.531191, 6.054206], [0.787962, 3.225705, 6.047014], [5.678534, 5.723469, 16.470753], [4.030636, 3.458894, 17.231055], [5.683169, 1.202765, 17.745968], [4.029819, -0.95703, 18.58959], [5.675605, 4.187175, 19.372056], [4.022451, 1.958814, 20.078572], [5.672036, -0.236814, 20.791542], [4.126158, 6.261371, 0.422615], [5.776689, 4.072995, 1.148767], [4.122369, 1.844717, 1.845555], [5.770926, 6.975723, 2.624634], [4.113246, 4.810253, 3.470899], [5.766379, 2.544799, 3.986966], [4.12005, 0.265316, 4.729352], [5.697547, 2.809203, 15.176272], [4.033379, 0.51222, 15.174261], [5.714329, 5.741851, 13.846579], [4.061298, 3.467826, 13.115783], [5.710564, 1.188299, 12.594533], [4.051492, 6.379568, 11.705875], [5.718597, 4.136516, 10.960559], [4.071096, 1.883228, 10.278859], [5.72362, -0.350641, 9.507805], [4.088219, 4.845259, 8.620243], [5.728923, 2.583268, 8.11402], [4.087706, 0.308972, 7.354135], [5.74714, 5.515643, 6.050096], [4.105066, 3.194429, 6.045515], [8.953962, 5.741728, 16.46044], [7.336678, 3.459716, 17.228184], [8.97605, 1.217106, 17.787968], [7.329493, -0.957575, 18.588939], [8.979741, 4.192181, 19.377018], [7.32429, 1.958527, 20.077547], [8.978019, -0.235148, 20.792054], [7.430158, 6.261454, 0.421513], [9.082311, 4.072831, 1.15126], [7.427454, 1.844448, 1.844712], [9.07121, 6.977407, 2.620286], [7.419564, 4.810325, 3.470692], [9.07236, 2.548147, 3.998074], [7.426982, 0.266691, 4.730081], [9.004137, 2.859092, 15.156482], [7.360053, 0.509445, 15.168547], [9.054716, 5.77734, 13.804544], [7.359251, 3.46502, 13.112531], [9.067831, 1.19565, 12.578639], [7.379863, 6.379572, 11.706659], [9.008704, 4.095626, 10.918817], [7.368783, 1.882972, 10.279095], [9.010592, -0.349712, 9.422542], [7.368922, 4.844756, 8.619489], [9.028033, 2.590935, 8.102227], [7.352645, 0.306584, 7.35512], [9.046183, 5.531703, 6.052645], [7.391604, 3.193743, 6.045001], [0.751895, -0.183723, 13.408591]]}}, {"cell": "Σ5(210) tilt boundary with one O", "site": "interstitial, 6 neighbours at 2.11–2.21 Å and the next at 3.63", "energy_from_the_grain_eV": -0.174, "k_mesh": [3, 5, 2], "energy_eV": -835879.129606332, "stress_GPa": [[0.4175, -0.0022, -0.2289], [-0.0022, -0.0428, 0.5616], [-0.2289, 0.5616, 0.3805]], "total_site_moment_bohr_magnetons": 0.0, "start_made_by": "relaxation in the learned potential PET-OMat", "start_angstrom": {"symbols": ["Ta", "Ta", "Ta", "Ta", "Ta", "Ta", "Ta", "Ta", "Ta", "Ta", "Ta", "Ta", "Ta", "Ta", "Ta", "Ta", "Ta", "Ta", "Ta", "Ta", "Ta", "Ta", "Ta", "Ta", "Ta", "Ta", "Ta", "Ta", "Ta", "Ta", "Ta", "Ta", "Ta", "Ta", "Ta", "Ta", "Ta", "Ta", "Ta", "Ta", "Ta", "Ta", "Ta", "Ta", "Ta", "Ta", "Ta", "Ta", "Ta", "Ta", "Ta", "Ta", "Ta", "Ta", "Ta", "Ta", "Ta", "Ta", "Ta", "Ta", "Ta", "Ta", "Ta", "Ta", "Ta", "Ta", "Ta", "Ta", "Ta", "Ta", "Ta", "Ta", "Ta", "Ta", "Ta", "Ta", "Ta", "Ta", "Ta", "Ta", "Ta", "Ta", "Ta", "Ta", "O"], "cell": [[9.9156, 0.0, 0.0], [0.0, 7.390652, 0.0], [-0.110173, -1.354953, 21.16825]], "positions": [[2.385177, 5.747419, 16.476481], [0.730595, 3.42356, 17.224649], [2.374524, 1.177809, 17.74448], [0.724923, -0.986121, 18.606127], [2.368096, 4.149707, 19.380911], [0.711762, 1.923899, 20.078372], [2.361874, -0.265771, 20.802407], [0.81726, 6.232185, 0.428876], [2.466553, 4.042102, 1.148824], [0.808786, 1.814204, 1.846283], [2.457637, 6.951525, 2.636557], [0.802021, 4.794042, 3.468881], [2.453782, 2.533133, 3.990029], [0.799713, 0.263479, 4.735589], [2.391833, 2.866794, 15.168249], [0.737769, 0.530382, 15.172251], [2.389396, 5.750445, 13.840425], [0.722651, 3.479778, 13.115804], [2.396053, 1.214868, 12.577861], [0.753245, 6.414365, 11.702275], [2.401591, 4.160199, 10.948629], [0.756284, 1.916917, 10.272567], [2.407673, -0.317465, 9.502953], [0.770801, 4.8737, 8.604369], [2.415359, 2.592182, 8.110383], [0.754268, 0.310589, 7.365139], [2.436113, 5.525036, 6.016034], [0.78748, 3.20007, 6.048225], [5.625622, 5.658171, 16.48284], [4.031642, 3.421484, 17.22614], [5.67402, 1.166501, 17.760115], [4.020216, -0.986094, 18.607028], [5.670816, 4.153308, 19.389997], [4.01756, 1.923913, 20.078071], [5.671909, -0.270432, 20.798013], [4.119125, 6.232241, 0.428956], [5.772298, 4.043348, 1.145545], [4.116106, 1.814124, 1.845992], [5.762135, 6.951396, 2.633347], [4.108347, 4.794249, 3.468583], [5.757001, 2.533641, 3.990281], [4.102967, 0.264058, 4.735642], [5.765203, 2.806981, 15.145626], [4.037449, 0.527467, 15.168607], [5.648101, 5.802714, 13.843994], [4.064711, 3.478467, 13.113179], [5.747557, 1.209463, 12.572017], [4.045063, 6.414427, 11.703376], [5.672329, 4.188658, 10.875307], [4.052989, 1.916238, 10.272213], [5.704643, -0.301124, 9.485091], [4.057414, 4.873751, 8.603459], [5.722863, 2.598636, 8.101284], [4.05661, 0.310383, 7.365329], [5.740458, 5.525892, 6.010323], [4.083273, 3.199543, 6.047527], [9.064682, 5.64635, 16.483065], [7.334552, 3.434683, 17.253094], [8.989269, 1.167347, 17.759843], [7.329701, -0.985922, 18.563605], [8.982696, 4.15319, 19.389162], [7.323072, 1.91639, 20.076321], [8.967636, -0.270662, 20.797843], [7.42621, 6.234202, 0.427576], [9.076522, 4.043398, 1.14567], [7.420549, 1.81487, 1.845616], [9.068682, 6.951298, 2.633556], [7.413202, 4.792778, 3.467508], [9.066087, 2.533753, 3.991479], [7.408983, 0.263333, 4.726755], [8.925427, 2.803234, 15.149453], [7.339574, 0.264971, 15.441947], [9.042647, 5.810062, 13.842263], [7.354703, 3.747159, 12.955622], [8.962515, 1.210643, 12.57661], [7.357311, 6.413831, 11.668219], [9.048021, 4.189462, 10.874952], [7.362163, 1.93288, 10.262678], [9.026089, -0.300915, 9.484502], [7.372197, 4.894027, 8.575897], [9.023188, 2.599105, 8.101084], [7.363801, 0.314036, 7.350823], [9.047462, 5.525093, 6.009437], [7.392094, 3.203356, 6.040523], [7.346305, 1.878995, 14.011952]]}, "relaxed_by_dft_angstrom": {"symbols": ["Ta", "Ta", "Ta", "Ta", "Ta", "Ta", "Ta", "Ta", "Ta", "Ta", "Ta", "Ta", "Ta", "Ta", "Ta", "Ta", "Ta", "Ta", "Ta", "Ta", "Ta", "Ta", "Ta", "Ta", "Ta", "Ta", "Ta", "Ta", "Ta", "Ta", "Ta", "Ta", "Ta", "Ta", "Ta", "Ta", "Ta", "Ta", "Ta", "Ta", "Ta", "Ta", "Ta", "Ta", "Ta", "Ta", "Ta", "Ta", "Ta", "Ta", "Ta", "Ta", "Ta", "Ta", "Ta", "Ta", "Ta", "Ta", "Ta", "Ta", "Ta", "Ta", "Ta", "Ta", "Ta", "Ta", "Ta", "Ta", "Ta", "Ta", "Ta", "Ta", "Ta", "Ta", "Ta", "Ta", "Ta", "Ta", "Ta", "Ta", "Ta", "Ta", "Ta", "Ta", "O"], "cell": [[9.9156, 0.0, 0.0], [0.0, 7.390652, 0.0], [-0.110173, -1.354953, 21.16825]], "positions": [[2.368065, 5.686486, 16.44], [0.733574, 3.372313, 17.254301], [2.371733, 1.128102, 17.751969], [0.717956, -1.033735, 18.580426], [2.363243, 4.117753, 19.382409], [0.70786, 1.880024, 20.080196], [2.359579, -0.303505, 20.789082], [0.812944, 6.192036, 0.424298], [2.464191, 4.006005, 1.156703], [0.809061, 1.787759, 1.84707], [2.458605, 6.920337, 2.616795], [0.798479, 4.760374, 3.475369], [2.452873, 2.492937, 4.005666], [0.810392, 0.216386, 4.709339], [2.384666, 2.832736, 15.177041], [0.740994, 0.531524, 15.21158], [2.402568, 5.78613, 13.805406], [0.733375, 3.53709, 13.144417], [2.400108, 1.269733, 12.588229], [0.767632, 6.464012, 11.664284], [2.406973, 4.199293, 10.960661], [0.757934, 1.957089, 10.282662], [2.411277, -0.270278, 9.473486], [0.771776, 4.924971, 8.617979], [2.417287, 2.656811, 8.133825], [0.750057, 0.380166, 7.335755], [2.435418, 5.540255, 6.075681], [0.787856, 3.209936, 6.055887], [5.63501, 5.576201, 16.426319], [4.012771, 3.372492, 17.250059], [5.667945, 1.105241, 17.760038], [4.016023, -1.033098, 18.580003], [5.658598, 4.125825, 19.394334], [4.015213, 1.880736, 20.079834], [5.663265, -0.311417, 20.786847], [4.119261, 6.192098, 0.423705], [5.769573, 4.00467, 1.153095], [4.115238, 1.787521, 1.846862], [5.761338, 6.920421, 2.613751], [4.109541, 4.759817, 3.474663], [5.757233, 2.491065, 4.008302], [4.105162, 0.216584, 4.709514], [5.7789, 2.842827, 15.178947], [4.030835, 0.533122, 15.210202], [5.616121, 5.89079, 13.793639], [4.063383, 3.536799, 13.144734], [5.763122, 1.273796, 12.581974], [4.041415, 6.463229, 11.663482], [5.682931, 4.225642, 10.908152], [4.057719, 1.956517, 10.281235], [5.709717, -0.256497, 9.455452], [4.061378, 4.92454, 8.617206], [5.723605, 2.671234, 8.117909], [4.070391, 0.377995, 7.336226], [5.739972, 5.535679, 6.065368], [4.081732, 3.208077, 6.055138], [9.016141, 5.569044, 16.427315], [7.328264, 3.355926, 17.313662], [8.988489, 1.103886, 17.761014], [7.32405, -1.044558, 18.551366], [8.984219, 4.125858, 19.395896], [7.319153, 1.87379, 20.08125], [8.971295, -0.311556, 20.786831], [7.423522, 6.193945, 0.42012], [9.074279, 4.004944, 1.153498], [7.420404, 1.786145, 1.844904], [9.070959, 6.92082, 2.613684], [7.41189, 4.759359, 3.469652], [9.064434, 2.490967, 4.008588], [7.415687, 0.220009, 4.701042], [8.913601, 2.839044, 15.184361], [7.339303, 0.30851, 15.372695], [9.104309, 5.891022, 13.79446], [7.359752, 3.817375, 13.000583], [8.950181, 1.272638, 12.585231], [7.36294, 6.455917, 11.630049], [9.045968, 4.226686, 10.909197], [7.366695, 1.983722, 10.253915], [9.028887, -0.256575, 9.455512], [7.374641, 4.938651, 8.608668], [9.026759, 2.671456, 8.118947], [7.367563, 0.391908, 7.323536], [9.04576, 5.536545, 6.06788], [7.393112, 3.214422, 6.042439], [7.350864, 1.896834, 13.984767]]}}, {"cell": "Σ5(210) tilt boundary with one O", "site": "interstitial, 5 neighbours at 2.05–2.14 Å and the next at 3.37", "energy_from_the_grain_eV": -0.122, "k_mesh": [3, 5, 2], "energy_eV": -835879.0573872505, "stress_GPa": [[0.4779, -0.0027, -0.2236], [-0.0027, 0.2738, 0.345], [-0.2236, 0.345, -0.1561]], "total_site_moment_bohr_magnetons": 0.0, "start_made_by": "relaxation in the learned potential PET-OMat", "start_angstrom": {"symbols": ["Ta", "Ta", "Ta", "Ta", "Ta", "Ta", "Ta", "Ta", "Ta", "Ta", "Ta", "Ta", "Ta", "Ta", "Ta", "Ta", "Ta", "Ta", "Ta", "Ta", "Ta", "Ta", "Ta", "Ta", "Ta", "Ta", "Ta", "Ta", "Ta", "Ta", "Ta", "Ta", "Ta", "Ta", "Ta", "Ta", "Ta", "Ta", "Ta", "Ta", "Ta", "Ta", "Ta", "Ta", "Ta", "Ta", "Ta", "Ta", "Ta", "Ta", "Ta", "Ta", "Ta", "Ta", "Ta", "Ta", "Ta", "Ta", "Ta", "Ta", "Ta", "Ta", "Ta", "Ta", "Ta", "Ta", "Ta", "Ta", "Ta", "Ta", "Ta", "Ta", "Ta", "Ta", "Ta", "Ta", "Ta", "Ta", "Ta", "Ta", "Ta", "Ta", "Ta", "Ta", "O"], "cell": [[9.9156, 0.0, 0.0], [0.0, 7.390652, 0.0], [-0.110173, -1.354953, 21.16825]], "positions": [[2.35197, 5.76334, 16.472018], [0.710888, 3.484423, 17.210999], [2.365159, 1.226063, 17.734854], [0.705649, -0.932992, 18.566646], [2.353268, 4.194873, 19.353558], [0.697991, 1.970773, 20.057185], [2.346944, -0.220737, 20.769845], [0.810095, 6.263996, 0.37917], [2.452192, 4.079071, 1.135769], [0.799905, 1.853702, 1.819591], [2.457574, 6.978406, 2.574887], [0.7896, 4.835468, 3.484065], [2.44771, 2.522757, 3.961025], [0.704723, 0.245048, 4.665627], [2.393841, 2.833958, 15.16266], [0.742662, 0.505797, 15.178915], [2.452103, 5.736297, 13.856922], [0.773982, 3.463823, 13.1054], [2.426027, 1.191176, 12.611924], [0.786539, 6.386057, 11.757607], [2.436435, 4.154905, 10.947938], [0.790524, 1.9023, 10.301005], [2.452212, -0.339537, 9.560801], [0.786954, 4.870588, 8.615551], [2.455283, 2.551556, 8.148953], [0.747928, 0.277231, 7.448215], [2.435461, 5.484112, 6.039451], [0.864304, 3.09147, 6.052857], [5.655914, 5.762748, 16.471616], [4.016642, 3.484298, 17.211821], [5.670417, 1.225756, 17.735056], [4.010188, -0.932625, 18.568638], [5.656671, 4.194969, 19.353499], [4.00353, 1.968192, 20.055374], [5.654168, -0.220543, 20.769092], [4.106474, 6.266285, 0.395206], [5.758516, 4.079558, 1.13475], [4.099193, 1.847126, 1.814653], [5.736091, 6.980412, 2.571545], [4.099013, 4.811778, 3.473358], [5.734516, 2.526122, 3.958419], [4.076104, 0.234307, 4.723833], [5.701274, 2.832974, 15.162648], [4.046524, 0.509971, 15.186692], [5.751502, 5.734763, 13.856511], [4.079665, 3.464101, 13.107797], [5.727486, 1.1908, 12.611325], [4.086986, 6.385361, 11.739285], [5.742059, 4.154203, 10.947434], [4.092198, 1.899216, 10.304706], [5.737466, -0.340551, 9.555926], [4.092356, 4.84947, 8.621555], [5.742679, 2.550115, 8.146875], [4.113386, 0.255213, 7.395339], [5.753965, 5.48193, 6.049257], [4.093755, 3.155136, 6.054564], [8.961765, 5.76239, 16.472697], [7.322277, 3.483687, 17.211513], [8.976018, 1.225353, 17.735389], [7.314843, -0.932892, 18.566029], [8.962898, 4.196127, 19.350757], [7.309694, 1.970778, 20.057011], [8.958833, -0.219784, 20.772999], [7.404376, 6.264242, 0.377827], [9.063602, 4.080544, 1.140102], [7.400014, 1.854867, 1.817739], [9.054019, 6.993771, 2.513211], [7.407769, 4.835221, 3.48343], [9.048733, 2.578153, 4.000045], [7.435155, 0.248024, 4.6606], [9.004913, 2.830169, 15.161212], [7.351036, 0.505074, 15.180787], [9.058578, 5.733861, 13.860764], [7.385082, 3.463665, 13.104957], [9.03424, 1.191715, 12.607466], [7.386087, 6.385746, 11.755884], [9.047526, 4.15219, 10.942121], [7.392842, 1.902274, 10.299857], [9.051436, -0.331322, 9.606394], [7.398424, 4.868141, 8.61587], [9.056906, 2.606632, 8.10712], [7.485813, 0.2751, 7.442527], [9.052699, 5.31003, 6.060759], [7.323701, 3.091423, 6.050927], [9.056187, -0.054984, 6.05096]]}, "relaxed_by_dft_angstrom": {"symbols": ["Ta", "Ta", "Ta", "Ta", "Ta", "Ta", "Ta", "Ta", "Ta", "Ta", "Ta", "Ta", "Ta", "Ta", "Ta", "Ta", "Ta", "Ta", "Ta", "Ta", "Ta", "Ta", "Ta", "Ta", "Ta", "Ta", "Ta", "Ta", "Ta", "Ta", "Ta", "Ta", "Ta", "Ta", "Ta", "Ta", "Ta", "Ta", "Ta", "Ta", "Ta", "Ta", "Ta", "Ta", "Ta", "Ta", "Ta", "Ta", "Ta", "Ta", "Ta", "Ta", "Ta", "Ta", "Ta", "Ta", "Ta", "Ta", "Ta", "Ta", "Ta", "Ta", "Ta", "Ta", "Ta", "Ta", "Ta", "Ta", "Ta", "Ta", "Ta", "Ta", "Ta", "Ta", "Ta", "Ta", "Ta", "Ta", "Ta", "Ta", "Ta", "Ta", "Ta", "Ta", "O"], "cell": [[9.9156, 0.0, 0.0], [0.0, 7.390652, 0.0], [-0.110173, -1.354953, 21.16825]], "positions": [[2.363545, 5.76209, 16.479071], [0.716439, 3.48189, 17.211166], [2.371454, 1.221634, 17.73088], [0.712879, -0.938209, 18.574215], [2.362976, 4.189762, 19.356609], [0.711487, 1.968787, 20.054167], [2.360959, -0.221724, 20.777709], [0.823299, 6.268744, 0.381315], [2.468089, 4.085354, 1.13564], [0.818766, 1.85768, 1.814018], [2.475918, 6.987005, 2.595107], [0.809859, 4.847231, 3.483579], [2.459075, 2.539683, 3.961477], [0.741315, 0.274123, 4.668801], [2.395167, 2.827525, 15.164375], [0.740259, 0.502022, 15.165683], [2.424081, 5.715152, 13.859214], [0.763608, 3.448018, 13.107833], [2.415827, 1.183842, 12.596511], [0.774388, 6.377716, 11.757721], [2.424412, 4.148029, 10.952776], [0.781599, 1.89808, 10.298396], [2.440755, -0.344741, 9.54868], [0.785993, 4.869072, 8.620246], [2.437808, 2.552043, 8.140244], [0.716459, 0.283978, 7.458714], [2.431692, 5.479155, 6.044664], [0.834783, 3.101778, 6.050589], [5.668503, 5.762957, 16.479037], [4.023987, 3.485484, 17.214516], [5.676114, 1.221443, 17.730591], [4.018827, -0.94067, 18.577097], [5.666189, 4.189409, 19.356539], [4.012977, 1.963154, 20.053879], [5.661806, -0.221606, 20.776901], [4.117417, 6.267795, 0.402497], [5.763911, 4.085227, 1.134764], [4.113518, 1.856057, 1.821059], [5.74413, 6.986487, 2.592185], [4.108186, 4.810803, 3.482622], [5.752975, 2.538658, 3.959583], [4.106786, 0.248028, 4.741202], [5.694903, 2.827772, 15.164163], [4.045421, 0.502369, 15.154024], [5.725668, 5.715637, 13.859172], [4.065912, 3.445857, 13.108794], [5.716143, 1.18456, 12.595725], [4.071726, 6.37934, 11.743361], [5.725185, 4.148238, 10.951886], [4.077146, 1.901085, 10.290322], [5.717883, -0.343983, 9.545583], [4.082357, 4.831549, 8.616021], [5.731286, 2.552997, 8.137937], [4.083498, 0.250166, 7.39139], [5.759108, 5.479045, 6.045214], [4.094977, 3.146447, 6.049334], [8.97423, 5.757445, 16.476294], [7.331266, 3.482312, 17.210849], [8.981261, 1.22165, 17.733636], [7.325313, -0.938251, 18.574081], [8.97247, 4.191934, 19.355819], [7.314624, 1.968638, 20.053854], [8.969791, -0.218153, 20.76768], [7.413151, 6.268638, 0.379583], [9.074148, 4.086435, 1.133819], [7.409441, 1.85645, 1.813121], [9.070668, 6.992883, 2.512741], [7.405391, 4.845175, 3.482567], [9.06413, 2.618723, 3.961006], [7.474433, 0.27034, 4.65567], [9.002659, 2.822348, 15.158649], [7.349553, 0.502276, 15.164078], [9.032169, 5.713774, 13.860521], [7.36782, 3.448359, 13.107463], [9.023429, 1.176957, 12.605355], [7.367716, 6.378267, 11.756641], [9.032525, 4.14704, 10.953929], [7.371295, 1.899307, 10.29756], [9.034235, -0.339452, 9.620217], [7.379471, 4.870736, 8.618978], [9.042117, 2.634916, 8.139117], [7.447309, 0.287298, 7.445276], [9.053185, 5.323991, 6.047303], [7.355914, 3.101904, 6.049556], [9.052984, -0.016762, 6.057006]]}}], "run_times": ["r²SCAN equation of state in the DFT code (1 atoms): 13 s on 16 vCPUs (Intel Xeon).", "vibrations with the learned potential PET-OMat (128 atoms): 99 s on 16 vCPUs (AMD EPYC).", "search for sites, and vibrations, with the learned potential PET-OMat, 4 runs (80 to 128 atoms): 181 to 319 s each on 16 vCPUs (AMD EPYC, Intel Xeon).", "r²SCAN relaxation, 14 runs (80 to 129 atoms): 41 to 3,509 s each on 16 vCPUs (AMD EPYC, Intel Xeon).", "search for the boundary's structure with the learned potential PET-OMat, 3 runs (80 to 108 atoms): 35 to 61 s each on 16 vCPUs (AMD EPYC)."]}